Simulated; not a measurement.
{"series": "Quadrupole couplings: added H atoms in amorphous In–Ga–Zn oxide (In:Ga:Zn = 1:2:1)", "what_changes": "the site", "about": "These values are gathered from the members' own records, and the series may have further members that aren't given here. A pair of members is compared in the methods that have both. The methods disagree on it if two put it in opposite orders, each by more than any stated margin, and it's otherwise too close to tell if one is within that margin. Signs are counted likewise. A percentage is null where the mean size is within the margin. Agreement between methods doesn't show that they're right.", "quantities": [{"quantity": "the size of ⁷¹Ga's C_Q at the nearest metal to an H on metal at charge −1, in MHz", "methods_and_checks": ["Plane-wave PAW DFT in VASP 6.6.1, with the potentials In_d, Ga_d_GW, Zn, O and H, at 450 eV, in a periodic amorphous cell of about 72 metal atoms, made self-consistent at the one k-point (¼, ¼, ¼). Each run begins with a rough one in PBEsol, which in a charged cell gives a BRMIX warning, as it starts from neutral atoms. Every run is a single point at a structure that r²SCAN relaxed in our DFT code, in a cell that a learned potential had quenched. A defect's structure is a minimum from a search about one site. It needn't be the lowest there, nor its charge the stable one. The cell has one defect for about 100 O, and a uniform background cancels any charge. Its O are matched to the perfect film's by the least movement, which also names any vacant site, and a distance from the defect is from the nearest of that site and its H. r²SCAN and LAK are meta-GGAs, and HSE06 is a screened hybrid. A quadrupole coupling, as NMR sees it, is C_Q = eQV_zz/h, where V_zz is the largest principal value in size of the electric field gradient at the nucleus, with the atoms at rest and no spin. η is that tensor's asymmetry, from 0 to 1, and near 1 the sign of C_Q means little. Q is 2.85783 for ²H, −25.58 for ¹⁷O, 772 for ¹¹⁵In, 107 for ⁷¹Ga and 122 for ⁶⁷Zn, in mb (Pyykkö, Mol. Phys. 116, 1328, 2018), the last good to 8%. The cores are frozen, so their polarisation is left out. The atoms described are any H, any hydroxyl's O, the nearest metal to any H on metal and, where electrons are trapped, the nearby metal or pair of metals whose spheres gain most s electrons in r²SCAN. Beside an H, those must also match the metals that hold the electrons in our DFT code. If that leaves no O or no metal, the most changed one is added, which is that within 4 Å whose 1s level the defect moves most, up or down. In, Ga and Zn count as bonded to O within 2.65, 2.35 and 2.5 Å, and to H within 2.45, 2.2 and 2.25, and H to O within 1.3. Against PySCF's r²SCAN with all electrons in 11 small molecules, the gradients at In, Ga and Zn were on average 10 to 12% too small with the usual potentials, and 2 to 4% with semicore ones, which free the next s and p shells. With either they were about 4% too small at O, and 3% too large at H. In four cells of amorphous InGaZnO₄, semicore potentials raised In's by 10%, Ga's by 9% and Zn's by 4%. No value here is corrected for that. In five defects' cells with the usual potentials, a cutoff of 600 eV or four k-points moved an element's in r²SCAN by under 1% on average. No larger cell was tried, and no second code has repeated a film. Against seven measured couplings of Zn, Ga and O in crystalline oxides and hydroxides, r²SCAN's median miss was 20%, which misses our bar of 15%, LAK's 20% and HSE06's 18%. r²SCAN's were 20 to 26% too small at three Ga, 43% at the one Zn, and up to 17% too large at three O. With semicore potentials, which we tried afterwards, its median miss was 18%. We found none at In or H, or in a film."], "members": [{"member": "cell 1, site 118, Ga 26 (3 O and 1 H)", "note": "Its form leaves a lasting rearrangement of the film. Its form is of a sort that usually isn't the lowest at this charge.", "r²SCAN": 22.9, "LAK": 23.0, "HSE06": 23.3}, {"member": "cell 1, site 132, Ga 20 (4 O and 1 H)", "note": "Its form leaves a lasting rearrangement of the film. Its form is of a sort that usually isn't the lowest at this charge.", "r²SCAN": 26.8, "LAK": 26.9, "HSE06": 27.7}, {"member": "cell 1, site 136, Ga 48 (4 O and 1 H)", "note": "Its form leaves a lasting rearrangement of the film. Its form is of a sort that usually isn't the lowest at this charge.", "r²SCAN": 9.1, "LAK": 9.6, "HSE06": 9.4}, {"member": "cell 1, site 142, Ga 36 (4 O and 1 H)", "note": "Its form is of a sort that usually isn't the lowest at this charge.", "r²SCAN": 19.7, "LAK": 20.0, "HSE06": 20.4}, {"member": "cell 4, site 84, Ga 20 (3 O and 1 H)", "note": "Its form leaves a lasting rearrangement of the film. Its form is of a sort that usually isn't the lowest at this charge.", "r²SCAN": 24.1, "LAK": 24.1, "HSE06": 25.0}, {"member": "cell 5, site 151, Ga 51 (3 O and 1 H)", "note": "Its form leaves a lasting rearrangement of the film. Its form is of a sort that usually isn't the lowest at this charge.", "r²SCAN": 3.7, "LAK": 3.8, "HSE06": 4.1}, {"member": "cell 5, site 157, Ga 52 (3 O and 1 H)", "note": "Its form is of a sort that usually isn't the lowest at this charge.", "r²SCAN": 34.2, "LAK": 34.4, "HSE06": 35.0}, {"member": "cell 5, site 161, Ga 31 (3 O and 1 H)", "note": "Its form leaves a lasting rearrangement of the film. Its form is of a sort that usually isn't the lowest at this charge.", "r²SCAN": 15.3, "LAK": 15.1, "HSE06": 15.5}, {"member": "cell 6, site 119, Ga 39 (4 O and 1 H)", "note": "Its form is of a sort that usually isn't the lowest at this charge.", "r²SCAN": 14.0, "LAK": 14.1, "HSE06": 14.1}, {"member": "cell 6, site 138, Ga 29 (4 O and 1 H)", "note": "Its form leaves a lasting rearrangement of the film. Its form is of a sort that usually isn't the lowest at this charge.", "r²SCAN": 22.0, "LAK": 22.2, "HSE06": 22.5}, {"member": "cell 6, site 161, Ga 23 (4 O and 1 H)", "note": "Its form is of a sort that usually isn't the lowest at this charge.", "r²SCAN": 21.9, "LAK": 21.9, "HSE06": 22.6}, {"member": "cell 7, site 159, Ga 30 (3 O and 1 H)", "note": "Its form leaves a lasting rearrangement of the film. Its form is of a sort that usually isn't the lowest at this charge.", "r²SCAN": 20.1, "LAK": 20.0, "HSE06": 20.4}, {"member": "cell 7, site 97, Ga 19 (4 O and 1 H)", "note": "Its form is of a sort that usually isn't the lowest at this charge.", "r²SCAN": 31.5, "LAK": 31.9, "HSE06": 32.5}, {"member": "cell 8, site 122, Ga 32 (3 O and 1 H)", "note": "Its form leaves a lasting rearrangement of the film. Its form is of a sort that usually isn't the lowest at this charge.", "r²SCAN": 28.6, "LAK": 28.4, "HSE06": 29.3}, {"member": "cell 8, site 91, Ga 51 (4 O and 1 H)", "note": "Its form is of a sort that usually isn't the lowest at this charge.", "r²SCAN": 34.1, "LAK": 34.1, "HSE06": 35.0}], "agreement": {"margin": 0.2, "all methods": {"on_each_member's_sign": {"agree": 15, "disagree": 0}, "on_each_pair's_order": {"agree": 102, "disagree": 0, "too_close_to_tell": 3}}, "LAK against r²SCAN": {"on_each_member's_sign": {"agree": 15, "disagree": 0}, "on_each_pair's_order": {"agree": 102, "disagree": 0, "too_close_to_tell": 3}, "mean_difference": 0.1, "mean_absolute_difference_as_percent_of_the_mean_size": 0.8, "mean_absolute_difference_in_changes_between_members_as_percent_of_their_mean_size": 2.3}, "HSE06 against r²SCAN": {"on_each_member's_sign": {"agree": 15, "disagree": 0}, "on_each_pair's_order": {"agree": 102, "disagree": 0, "too_close_to_tell": 3}, "mean_difference": 0.587, "mean_absolute_difference_as_percent_of_the_mean_size": 2.7, "mean_absolute_difference_in_changes_between_members_as_percent_of_their_mean_size": 3.3}}}, {"quantity": "the size of ⁷¹Ga's C_Q at a metal with a share of the trapped electrons at charge −1 (with two electrons trapped on metals), in MHz", "methods_and_checks": ["Plane-wave PAW DFT in VASP 6.6.1, with the potentials In_d, Ga_d_GW, Zn, O and H, at 450 eV, in a periodic amorphous cell of about 72 metal atoms, made self-consistent at the one k-point (¼, ¼, ¼). Each run begins with a rough one in PBEsol, which in a charged cell gives a BRMIX warning, as it starts from neutral atoms. Every run is a single point at a structure that r²SCAN relaxed in our DFT code, in a cell that a learned potential had quenched. A defect's structure is a minimum from a search about one site. It needn't be the lowest there, nor its charge the stable one. The cell has one defect for about 100 O, and a uniform background cancels any charge. Its O are matched to the perfect film's by the least movement, which also names any vacant site, and a distance from the defect is from the nearest of that site and its H. r²SCAN and LAK are meta-GGAs, and HSE06 is a screened hybrid. A quadrupole coupling, as NMR sees it, is C_Q = eQV_zz/h, where V_zz is the largest principal value in size of the electric field gradient at the nucleus, with the atoms at rest and no spin. η is that tensor's asymmetry, from 0 to 1, and near 1 the sign of C_Q means little. Q is 2.85783 for ²H, −25.58 for ¹⁷O, 772 for ¹¹⁵In, 107 for ⁷¹Ga and 122 for ⁶⁷Zn, in mb (Pyykkö, Mol. Phys. 116, 1328, 2018), the last good to 8%. The cores are frozen, so their polarisation is left out. The atoms described are any H, any hydroxyl's O, the nearest metal to any H on metal and, where electrons are trapped, the nearby metal or pair of metals whose spheres gain most s electrons in r²SCAN. Beside an H, those must also match the metals that hold the electrons in our DFT code. If that leaves no O or no metal, the most changed one is added, which is that within 4 Å whose 1s level the defect moves most, up or down. In, Ga and Zn count as bonded to O within 2.65, 2.35 and 2.5 Å, and to H within 2.45, 2.2 and 2.25, and H to O within 1.3. Against PySCF's r²SCAN with all electrons in 11 small molecules, the gradients at In, Ga and Zn were on average 10 to 12% too small with the usual potentials, and 2 to 4% with semicore ones, which free the next s and p shells. With either they were about 4% too small at O, and 3% too large at H. In four cells of amorphous InGaZnO₄, semicore potentials raised In's by 10%, Ga's by 9% and Zn's by 4%. No value here is corrected for that. In five defects' cells with the usual potentials, a cutoff of 600 eV or four k-points moved an element's in r²SCAN by under 1% on average. No larger cell was tried, and no second code has repeated a film. Against seven measured couplings of Zn, Ga and O in crystalline oxides and hydroxides, r²SCAN's median miss was 20%, which misses our bar of 15%, LAK's 20% and HSE06's 18%. r²SCAN's were 20 to 26% too small at three Ga, 43% at the one Zn, and up to 17% too large at three O. With semicore potentials, which we tried afterwards, its median miss was 18%. We found none at In or H, or in a film."], "members": [{"member": "cell 1, site 118, Ga 47 (3 O)", "note": "Its form is of a sort that in HSE06 is almost never as stable as charge +1, except in Ga-rich films with no In.", "r²SCAN": 26.0, "LAK": 27.5, "HSE06": 27.6}, {"member": "cell 1, site 136, Ga 41 (4 O)", "note": "Its form is of a sort that in HSE06 is almost never as stable as charge +1, except in Ga-rich films with no In.", "r²SCAN": 22.0, "LAK": 23.6, "HSE06": 23.3}, {"member": "cell 2, site 124, Ga 46 (3 O)", "note": "Its form leaves a lasting rearrangement of the film. Its form lies over another that a wider search found at its site. Its form is of a sort that in HSE06 is almost never as stable as charge +1, except in Ga-rich films with no In.", "r²SCAN": 8.0, "LAK": 8.6, "HSE06": 8.4}, {"member": "cell 2, site 124, from a search of the whole cell, Ga 35 (3 O)", "note": "Its form leaves a lasting rearrangement of the film. Its form is of a sort that in HSE06 is almost never as stable as charge +1, except in Ga-rich films with no In.", "r²SCAN": 24.8, "LAK": 26.0, "HSE06": 26.0}, {"member": "cell 2, site 124, from a search of the whole cell, Ga 47 (3 O)", "note": "Its form leaves a lasting rearrangement of the film. Its form is of a sort that in HSE06 is almost never as stable as charge +1, except in Ga-rich films with no In.", "r²SCAN": 26.3, "LAK": 27.8, "HSE06": 27.5}, {"member": "cell 2, site 126, Ga 46 (3 O)", "note": "Its form leaves a lasting rearrangement of the film. Its form is of a sort that in HSE06 is almost never as stable as charge +1, except in Ga-rich films with no In.", "r²SCAN": 9.0, "LAK": 9.2, "HSE06": 9.5}, {"member": "cell 2, site 80, Ga 40 (3 O)", "note": "Its form is shallow in r²SCAN, and may ionise in a larger cell. Its form leaves a lasting rearrangement of the film. Its form is of a sort that in HSE06 is almost never as stable as charge +1, except in Ga-rich films with no In.", "r²SCAN": 18.0, "LAK": 19.9, "HSE06": 19.8}, {"member": "cell 3, site 125, Ga 47 (3 O)", "note": "Its form is shallow in r²SCAN, and may ionise in a larger cell. Its form lies over another that a wider search found at its site. Its form is of a sort that in HSE06 is almost never as stable as charge +1, except in Ga-rich films with no In.", "r²SCAN": 20.4, "LAK": 22.2, "HSE06": 21.6}, {"member": "cell 4, site 139, Ga 42 (3 O)", "note": "Its form leaves a lasting rearrangement of the film. Its form is of a sort that in HSE06 is almost never as stable as charge +1, except in Ga-rich films with no In.", "r²SCAN": 17.9, "LAK": 19.6, "HSE06": 18.8}, {"member": "cell 4, site 90, Ga 23 (4 O)", "note": "Its form leaves a lasting rearrangement of the film. Its form is of a sort that in HSE06 is almost never as stable as charge +1, except in Ga-rich films with no In.", "r²SCAN": 10.3, "LAK": 10.3, "HSE06": 10.4}, {"member": "cell 5, site 151, Ga 51 (3 O)", "note": "Its form leaves a lasting rearrangement of the film. Its form is of a sort that in HSE06 is almost never as stable as charge +1, except in Ga-rich films with no In.", "r²SCAN": 27.3, "LAK": 28.3, "HSE06": 28.1}, {"member": "cell 5, site 157, Ga 33 (3 O)", "note": "Its form leaves a lasting rearrangement of the film. Its form is of a sort that in HSE06 is almost never as stable as charge +1, except in Ga-rich films with no In.", "r²SCAN": 26.1, "LAK": 27.2, "HSE06": 27.3}, {"member": "cell 5, site 157, Ga 47 (3 O)", "note": "Its form leaves a lasting rearrangement of the film. Its form is of a sort that in HSE06 is almost never as stable as charge +1, except in Ga-rich films with no In.", "r²SCAN": 20.7, "LAK": 21.9, "HSE06": 21.6}, {"member": "cell 6, site 110, Ga 29 (3 O)", "note": "Its form leaves a lasting rearrangement of the film. Its form is of a sort that in HSE06 is almost never as stable as charge +1, except in Ga-rich films with no In.", "r²SCAN": 24.0, "LAK": 24.6, "HSE06": 24.6}, {"member": "cell 7, site 159, Ga 31 (3 O)", "note": "Its form leaves a lasting rearrangement of the film. Its form is of a sort that in HSE06 is almost never as stable as charge +1, except in Ga-rich films with no In.", "r²SCAN": 20.6, "LAK": 21.9}, {"member": "cell 7, site 97, Ga 38 (3 O)", "note": "Its form is of a sort that in HSE06 is almost never as stable as charge +1, except in Ga-rich films with no In.", "r²SCAN": 27.4, "LAK": 29.1, "HSE06": 29.1}, {"note": "Its form leaves a lasting rearrangement of the film. Its form is of a sort that in HSE06 is almost never as stable as charge +1, except in Ga-rich films with no In."}]}, {"quantity": "the size of ²H's C_Q at a hydroxyl's H at charge −1 (with two electrons trapped on metals), in MHz", "methods_and_checks": ["Plane-wave PAW DFT in VASP 6.6.1, with the potentials In_d, Ga_d_GW, Zn, O and H, at 450 eV, in a periodic amorphous cell of about 72 metal atoms, made self-consistent at the one k-point (¼, ¼, ¼). Each run begins with a rough one in PBEsol, which in a charged cell gives a BRMIX warning, as it starts from neutral atoms. Every run is a single point at a structure that r²SCAN relaxed in our DFT code, in a cell that a learned potential had quenched. A defect's structure is a minimum from a search about one site. It needn't be the lowest there, nor its charge the stable one. The cell has one defect for about 100 O, and a uniform background cancels any charge. Its O are matched to the perfect film's by the least movement, which also names any vacant site, and a distance from the defect is from the nearest of that site and its H. r²SCAN and LAK are meta-GGAs, and HSE06 is a screened hybrid. A quadrupole coupling, as NMR sees it, is C_Q = eQV_zz/h, where V_zz is the largest principal value in size of the electric field gradient at the nucleus, with the atoms at rest and no spin. η is that tensor's asymmetry, from 0 to 1, and near 1 the sign of C_Q means little. Q is 2.85783 for ²H, −25.58 for ¹⁷O, 772 for ¹¹⁵In, 107 for ⁷¹Ga and 122 for ⁶⁷Zn, in mb (Pyykkö, Mol. Phys. 116, 1328, 2018), the last good to 8%. The cores are frozen, so their polarisation is left out. The atoms described are any H, any hydroxyl's O, the nearest metal to any H on metal and, where electrons are trapped, the nearby metal or pair of metals whose spheres gain most s electrons in r²SCAN. Beside an H, those must also match the metals that hold the electrons in our DFT code. If that leaves no O or no metal, the most changed one is added, which is that within 4 Å whose 1s level the defect moves most, up or down. In, Ga and Zn count as bonded to O within 2.65, 2.35 and 2.5 Å, and to H within 2.45, 2.2 and 2.25, and H to O within 1.3. Against PySCF's r²SCAN with all electrons in 11 small molecules, the gradients at In, Ga and Zn were on average 10 to 12% too small with the usual potentials, and 2 to 4% with semicore ones, which free the next s and p shells. With either they were about 4% too small at O, and 3% too large at H. In four cells of amorphous InGaZnO₄, semicore potentials raised In's by 10%, Ga's by 9% and Zn's by 4%. No value here is corrected for that. In five defects' cells with the usual potentials, a cutoff of 600 eV or four k-points moved an element's in r²SCAN by under 1% on average. No larger cell was tried, and no second code has repeated a film. Against seven measured couplings of Zn, Ga and O in crystalline oxides and hydroxides, r²SCAN's median miss was 20%, which misses our bar of 15%, LAK's 20% and HSE06's 18%. r²SCAN's were 20 to 26% too small at three Ga, 43% at the one Zn, and up to 17% too large at three O. With semicore potentials, which we tried afterwards, its median miss was 18%. We found none at In or H, or in a film."], "members": [{"note": "Its form is of a sort that in HSE06 is almost never as stable as charge +1, except in Ga-rich films with no In.", "r²SCAN": 0.295, "LAK": 0.296, "HSE06": 0.297}, {"note": "Its form is of a sort that in HSE06 is almost never as stable as charge +1, except in Ga-rich films with no In.", "r²SCAN": 0.273, "LAK": 0.272, "HSE06": 0.275}, {"note": "Its form is of a sort that in HSE06 is almost never as stable as charge +1, except in Ga-rich films with no In.", "r²SCAN": 0.225, "LAK": 0.223, "HSE06": 0.227}, {"note": "Its form leaves a lasting rearrangement of the film. Its form is of a sort that in HSE06 is almost never as stable as charge +1, except in Ga-rich films with no In.", "r²SCAN": 0.172, "LAK": 0.168, "HSE06": 0.172}, {"note": "Its form leaves a lasting rearrangement of the film. Its form lies over another that a wider search found at its site. Its form is of a sort that in HSE06 is almost never as stable as charge +1, except in Ga-rich films with no In.", "r²SCAN": 0.292, "LAK": 0.292, "HSE06": 0.294}, {"note": "Its form leaves a lasting rearrangement of the film. Its form is of a sort that in HSE06 is almost never as stable as charge +1, except in Ga-rich films with no In.", "r²SCAN": 0.278, "LAK": 0.279, "HSE06": 0.28}, {"note": "Its form leaves a lasting rearrangement of the film. Its form is of a sort that in HSE06 is almost never as stable as charge +1, except in Ga-rich films with no In.", "r²SCAN": 0.288, "LAK": 0.288, "HSE06": 0.29}, {"note": "Its form is shallow in r²SCAN, and may ionise in a larger cell. Its form leaves a lasting rearrangement of the film. Its form is of a sort that in HSE06 is almost never as stable as charge +1, except in Ga-rich films with no In.", "r²SCAN": 0.177, "LAK": 0.174, "HSE06": 0.177}, {"note": "Its form leaves a lasting rearrangement of the film. Its form is of a sort that in HSE06 is almost never as stable as charge +1, except in Ga-rich films with no In.", "r²SCAN": 0.19, "LAK": 0.187, "HSE06": 0.19}, {"note": "Its form is shallow in r²SCAN, and may ionise in a larger cell. Its form leaves a lasting rearrangement of the film. Its form lies over another that a wider search found at its site. Its form is of a sort that in HSE06 is almost never as stable as charge +1, except in Ga-rich films with no In.", "r²SCAN": 0.229, "LAK": 0.228, "HSE06": 0.23}, {"note": "Its form is of a sort that in HSE06 is almost never as stable as charge +1, except in Ga-rich films with no In.", "r²SCAN": 0.218, "LAK": 0.216, "HSE06": 0.219}, {"note": "Its form is shallow in r²SCAN, and may ionise in a larger cell. Its form lies over another that a wider search found at its site. Its form is of a sort that in HSE06 is almost never as stable as charge +1, except in Ga-rich films with no In.", "r²SCAN": 0.173, "LAK": 0.17, "HSE06": 0.173}, {"note": "Its form is shallow in r²SCAN, and may ionise in a larger cell. Its form is of a sort that in HSE06 is almost never as stable as charge +1, except in Ga-rich films with no In.", "r²SCAN": 0.254, "LAK": 0.253, "HSE06": 0.256}, {"note": "Its form leaves a lasting rearrangement of the film. Its form is of a sort that in HSE06 is almost never as stable as charge +1, except in Ga-rich films with no In.", "LAK": 0.303, "HSE06": 0.304}, {"note": "Its form is shallow in r²SCAN, and may ionise in a larger cell. Its form leaves a lasting rearrangement of the film. Its form is of a sort that in HSE06 is almost never as stable as charge +1, except in Ga-rich films with no In.", "r²SCAN": 0.182, "LAK": 0.178, "HSE06": 0.183}, {"note": "Its form is shallow in r²SCAN, and may ionise in a larger cell. Its form is of a sort that in HSE06 is almost never as stable as charge +1, except in Ga-rich films with no In.", "r²SCAN": 0.289, "LAK": 0.289, "HSE06": 0.291}, {"note": "Its form leaves a lasting rearrangement of the film. Its form is of a sort that in HSE06 is almost never as stable as charge +1, except in Ga-rich films with no In.", "HSE06": 0.303}, {"note": "Its form leaves a lasting rearrangement of the film. Its form is of a sort that in HSE06 is almost never as stable as charge +1, except in Ga-rich films with no In.", "r²SCAN": 0.281, "LAK": 0.282, "HSE06": 0.283}, {"note": "Its form leaves a lasting rearrangement of the film. Its form is of a sort that in HSE06 is almost never as stable as charge +1, except in Ga-rich films with no In.", "r²SCAN": 0.219, "LAK": 0.217, "HSE06": 0.22}, {"note": "Its form is shallow in r²SCAN, and may ionise in a larger cell. Its form is of a sort that in HSE06 is almost never as stable as charge +1, except in Ga-rich films with no In.", "r²SCAN": 0.295, "LAK": 0.296, "HSE06": 0.296}, {"note": "Its form is of a sort that in HSE06 is almost never as stable as charge +1, except in Ga-rich films with no In."}, {"note": "Its form leaves a lasting rearrangement of the film. Its form is of a sort that in HSE06 is almost never as stable as charge +1, except in Ga-rich films with no In.", "r²SCAN": 0.296, "LAK": 0.297, "HSE06": 0.299}, {"note": "Its form leaves a lasting rearrangement of the film. Its form is of a sort that in HSE06 is almost never as stable as charge +1, except in Ga-rich films with no In.", "r²SCAN": 0.281, "LAK": 0.28, "HSE06": 0.283}, {"note": "Its form leaves a lasting rearrangement of the film. Its form is of a sort that in HSE06 is almost never as stable as charge +1, except in Ga-rich films with no In.", "r²SCAN": 0.205, "LAK": 0.203, "HSE06": 0.206}, {"note": "Its form is shallow in r²SCAN, and may ionise in a larger cell. Its form leaves a lasting rearrangement of the film. Its form is of a sort that in HSE06 is almost never as stable as charge +1, except in Ga-rich films with no In.", "r²SCAN": 0.282, "LAK": 0.282, "HSE06": 0.283}, {"note": "Its form leaves a lasting rearrangement of the film. Its form is of a sort that in HSE06 is almost never as stable as charge +1, except in Ga-rich films with no In.", "r²SCAN": 0.151, "LAK": 0.146, "HSE06": 0.151}, {"note": "Its form is shallow in r²SCAN, and may ionise in a larger cell. Its form leaves a lasting rearrangement of the film. Its form is of a sort that in HSE06 is almost never as stable as charge +1, except in Ga-rich films with no In.", "r²SCAN": 0.276, "LAK": 0.277, "HSE06": 0.278}, {"note": "Its form is shallow in r²SCAN, and may ionise in a larger cell. Its form leaves a lasting rearrangement of the film. Its form is of a sort that in HSE06 is almost never as stable as charge +1, except in Ga-rich films with no In.", "r²SCAN": 0.295, "LAK": 0.295, "HSE06": 0.297}, {"note": "Its form is of a sort that in HSE06 is almost never as stable as charge +1, except in Ga-rich films with no In.", "r²SCAN": 0.275, "LAK": 0.275, "HSE06": 0.277}, {"note": "Its form leaves a lasting rearrangement of the film. Its form lies over another that a wider search found at its site. Its form is of a sort that in HSE06 is almost never as stable as charge +1, except in Ga-rich films with no In.", "r²SCAN": 0.256, "LAK": 0.255, "HSE06": 0.257}, {"note": "Its form is shallow in r²SCAN, and may ionise in a larger cell. Its form leaves a lasting rearrangement of the film. Its form is of a sort that in HSE06 is almost never as stable as charge +1, except in Ga-rich films with no In.", "r²SCAN": 0.25, "LAK": 0.25}, {"note": "Its form leaves a lasting rearrangement of the film. Its form is of a sort that in HSE06 is almost never as stable as charge +1, except in Ga-rich films with no In.", "r²SCAN": 0.3}, {"note": "Its form is shallow in r²SCAN, and may ionise in a larger cell. Its form is of a sort that in HSE06 is almost never as stable as charge +1, except in Ga-rich films with no In.", "r²SCAN": 0.274, "LAK": 0.274, "HSE06": 0.276}]}, {"quantity": "the size of ²H's C_Q at a hydroxyl's H at charge +1, in MHz", "methods_and_checks": ["Plane-wave PAW DFT in VASP 6.6.1, with the potentials In_d, Ga_d_GW, Zn, O and H, at 450 eV, in a periodic amorphous cell of about 72 metal atoms, made self-consistent at the one k-point (¼, ¼, ¼). Each run begins with a rough one in PBEsol, which in a charged cell gives a BRMIX warning, as it starts from neutral atoms. Every run is a single point at a structure that r²SCAN relaxed in our DFT code, in a cell that a learned potential had quenched. A defect's structure is a minimum from a search about one site. It needn't be the lowest there, nor its charge the stable one. The cell has one defect for about 100 O, and a uniform background cancels any charge. Its O are matched to the perfect film's by the least movement, which also names any vacant site, and a distance from the defect is from the nearest of that site and its H. r²SCAN and LAK are meta-GGAs, and HSE06 is a screened hybrid. A quadrupole coupling, as NMR sees it, is C_Q = eQV_zz/h, where V_zz is the largest principal value in size of the electric field gradient at the nucleus, with the atoms at rest and no spin. η is that tensor's asymmetry, from 0 to 1, and near 1 the sign of C_Q means little. Q is 2.85783 for ²H, −25.58 for ¹⁷O, 772 for ¹¹⁵In, 107 for ⁷¹Ga and 122 for ⁶⁷Zn, in mb (Pyykkö, Mol. Phys. 116, 1328, 2018), the last good to 8%. The cores are frozen, so their polarisation is left out. The atoms described are any H, any hydroxyl's O, the nearest metal to any H on metal and, where electrons are trapped, the nearby metal or pair of metals whose spheres gain most s electrons in r²SCAN. Beside an H, those must also match the metals that hold the electrons in our DFT code. If that leaves no O or no metal, the most changed one is added, which is that within 4 Å whose 1s level the defect moves most, up or down. In, Ga and Zn count as bonded to O within 2.65, 2.35 and 2.5 Å, and to H within 2.45, 2.2 and 2.25, and H to O within 1.3. Against PySCF's r²SCAN with all electrons in 11 small molecules, the gradients at In, Ga and Zn were on average 10 to 12% too small with the usual potentials, and 2 to 4% with semicore ones, which free the next s and p shells. With either they were about 4% too small at O, and 3% too large at H. In four cells of amorphous InGaZnO₄, semicore potentials raised In's by 10%, Ga's by 9% and Zn's by 4%. No value here is corrected for that. In five defects' cells with the usual potentials, a cutoff of 600 eV or four k-points moved an element's in r²SCAN by under 1% on average. No larger cell was tried, and no second code has repeated a film. Against seven measured couplings of Zn, Ga and O in crystalline oxides and hydroxides, r²SCAN's median miss was 20%, which misses our bar of 15%, LAK's 20% and HSE06's 18%. r²SCAN's were 20 to 26% too small at three Ga, 43% at the one Zn, and up to 17% too large at three O. With semicore potentials, which we tried afterwards, its median miss was 18%. We found none at In or H, or in a film."], "members": [{"note": "Its form lies over another that a wider search found at its site.", "r²SCAN": 0.278, "LAK": 0.278, "HSE06": 0.28}, {"r²SCAN": 0.244, "LAK": 0.243, "HSE06": 0.246}, {"note": "Its form leaves a lasting rearrangement of the film.", "r²SCAN": 0.242, "LAK": 0.241, "HSE06": 0.244}, {"note": "Its form leaves a lasting rearrangement of the film.", "HSE06": 0.254}, {"note": "Its form leaves a lasting rearrangement of the film.", "r²SCAN": 0.299, "LAK": 0.3, "HSE06": 0.3}, {"r²SCAN": 0.257, "LAK": 0.256, "HSE06": 0.258}, {"r²SCAN": 0.183, "LAK": 0.18, "HSE06": 0.183}, {"r²SCAN": 0.254, "LAK": 0.253, "HSE06": 0.256}, {"r²SCAN": 0.219, "LAK": 0.217, "HSE06": 0.22}, {"r²SCAN": 0.31, "LAK": 0.311, "HSE06": 0.311}, {"r²SCAN": 0.274, "LAK": 0.274, "HSE06": 0.276}, {"r²SCAN": 0.257, "LAK": 0.256, "HSE06": 0.258}, {"r²SCAN": 0.261, "LAK": 0.261, "HSE06": 0.262}, {"note": "Its form leaves a lasting rearrangement of the film.", "r²SCAN": 0.192, "LAK": 0.19, "HSE06": 0.192}, {"r²SCAN": 0.299, "LAK": 0.299}, {"r²SCAN": 0.212, "LAK": 0.21, "HSE06": 0.212}, {"r²SCAN": 0.235, "LAK": 0.234, "HSE06": 0.237}, {"r²SCAN": 0.295, "LAK": 0.295, "HSE06": 0.296}, {"note": "Its form leaves a lasting rearrangement of the film. Its form lies over another that a wider search found at its site.", "r²SCAN": 0.282, "LAK": 0.283, "HSE06": 0.283}, {"r²SCAN": 0.283, "LAK": 0.283, "HSE06": 0.284}, {"r²SCAN": 0.278, "LAK": 0.278, "HSE06": 0.28}, {"r²SCAN": 0.177, "LAK": 0.174, "HSE06": 0.177}, {"r²SCAN": 0.159, "LAK": 0.155, "HSE06": 0.159}, {"r²SCAN": 0.263, "LAK": 0.263, "HSE06": 0.264}, {"r²SCAN": 0.187, "LAK": 0.184, "HSE06": 0.188}, {"r²SCAN": 0.195, "LAK": 0.193, "HSE06": 0.196}, {"r²SCAN": 0.285, "LAK": 0.285, "HSE06": 0.286}, {"r²SCAN": 0.18, "LAK": 0.177, "HSE06": 0.181}, {"note": "Its form leaves a lasting rearrangement of the film.", "r²SCAN": 0.231, "LAK": 0.229, "HSE06": 0.232}, {"note": "Its form leaves a lasting rearrangement of the film.", "r²SCAN": 0.236, "LAK": 0.235, "HSE06": 0.238}, {"r²SCAN": 0.21, "LAK": 0.208, "HSE06": 0.211}, {"r²SCAN": 0.267, "LAK": 0.267, "HSE06": 0.268}]}, {"quantity": "the size of ²H's C_Q at an H on metal at charge −1, in MHz", "methods_and_checks": ["Plane-wave PAW DFT in VASP 6.6.1, with the potentials In_d, Ga_d_GW, Zn, O and H, at 450 eV, in a periodic amorphous cell of about 72 metal atoms, made self-consistent at the one k-point (¼, ¼, ¼). Each run begins with a rough one in PBEsol, which in a charged cell gives a BRMIX warning, as it starts from neutral atoms. Every run is a single point at a structure that r²SCAN relaxed in our DFT code, in a cell that a learned potential had quenched. A defect's structure is a minimum from a search about one site. It needn't be the lowest there, nor its charge the stable one. The cell has one defect for about 100 O, and a uniform background cancels any charge. Its O are matched to the perfect film's by the least movement, which also names any vacant site, and a distance from the defect is from the nearest of that site and its H. r²SCAN and LAK are meta-GGAs, and HSE06 is a screened hybrid. A quadrupole coupling, as NMR sees it, is C_Q = eQV_zz/h, where V_zz is the largest principal value in size of the electric field gradient at the nucleus, with the atoms at rest and no spin. η is that tensor's asymmetry, from 0 to 1, and near 1 the sign of C_Q means little. Q is 2.85783 for ²H, −25.58 for ¹⁷O, 772 for ¹¹⁵In, 107 for ⁷¹Ga and 122 for ⁶⁷Zn, in mb (Pyykkö, Mol. Phys. 116, 1328, 2018), the last good to 8%. The cores are frozen, so their polarisation is left out. The atoms described are any H, any hydroxyl's O, the nearest metal to any H on metal and, where electrons are trapped, the nearby metal or pair of metals whose spheres gain most s electrons in r²SCAN. Beside an H, those must also match the metals that hold the electrons in our DFT code. If that leaves no O or no metal, the most changed one is added, which is that within 4 Å whose 1s level the defect moves most, up or down. In, Ga and Zn count as bonded to O within 2.65, 2.35 and 2.5 Å, and to H within 2.45, 2.2 and 2.25, and H to O within 1.3. Against PySCF's r²SCAN with all electrons in 11 small molecules, the gradients at In, Ga and Zn were on average 10 to 12% too small with the usual potentials, and 2 to 4% with semicore ones, which free the next s and p shells. With either they were about 4% too small at O, and 3% too large at H. In four cells of amorphous InGaZnO₄, semicore potentials raised In's by 10%, Ga's by 9% and Zn's by 4%. No value here is corrected for that. In five defects' cells with the usual potentials, a cutoff of 600 eV or four k-points moved an element's in r²SCAN by under 1% on average. No larger cell was tried, and no second code has repeated a film. Against seven measured couplings of Zn, Ga and O in crystalline oxides and hydroxides, r²SCAN's median miss was 20%, which misses our bar of 15%, LAK's 20% and HSE06's 18%. r²SCAN's were 20 to 26% too small at three Ga, 43% at the one Zn, and up to 17% too large at three O. With semicore potentials, which we tried afterwards, its median miss was 18%. We found none at In or H, or in a film."], "members": [{"note": "Its form leaves a lasting rearrangement of the film. Its form is of a sort that usually isn't the lowest at this charge.", "r²SCAN": 0.072, "LAK": 0.075, "HSE06": 0.073}, {"note": "Its form leaves a lasting rearrangement of the film. Its form is of a sort that usually isn't the lowest at this charge.", "r²SCAN": 0.041, "LAK": 0.042, "HSE06": 0.042}, {"note": "Its form leaves a lasting rearrangement of the film. Its form is of a sort that usually isn't the lowest at this charge.", "r²SCAN": 0.051, "LAK": 0.053, "HSE06": 0.053}, {"note": "Its form is of a sort that usually isn't the lowest at this charge.", "r²SCAN": 0.064, "LAK": 0.067, "HSE06": 0.065}, {"note": "Its form is of a sort that usually isn't the lowest at this charge.", "r²SCAN": 0.048, "LAK": 0.05, "HSE06": 0.049}, {"note": "Its form is of a sort that usually isn't the lowest at this charge.", "r²SCAN": 0.07, "LAK": 0.072, "HSE06": 0.072}, {"note": "Its form leaves a lasting rearrangement of the film. Its form is of a sort that usually isn't the lowest at this charge.", "r²SCAN": 0.063, "LAK": 0.065, "HSE06": 0.064}, {"note": "Its form is of a sort that usually isn't the lowest at this charge.", "r²SCAN": 0.074, "LAK": 0.076, "HSE06": 0.077}, {"note": "Its form is of a sort that usually isn't the lowest at this charge.", "r²SCAN": 0.044, "LAK": 0.045, "HSE06": 0.046}, {"note": "Its form leaves a lasting rearrangement of the film. Its form is of a sort that usually isn't the lowest at this charge.", "r²SCAN": 0.051, "LAK": 0.053, "HSE06": 0.053}, {"note": "Its form leaves a lasting rearrangement of the film. Its form is of a sort that usually isn't the lowest at this charge.", "r²SCAN": 0.031, "LAK": 0.032, "HSE06": 0.032}, {"note": "Its form leaves a lasting rearrangement of the film. Its form is of a sort that usually isn't the lowest at this charge.", "r²SCAN": 0.075, "LAK": 0.077, "HSE06": 0.075}, {"note": "Its form is of a sort that usually isn't the lowest at this charge.", "r²SCAN": 0.06, "LAK": 0.063, "HSE06": 0.061}, {"note": "Its form leaves a lasting rearrangement of the film. Its form is of a sort that usually isn't the lowest at this charge.", "r²SCAN": 0.08, "LAK": 0.084, "HSE06": 0.081}, {"note": "Its form leaves a lasting rearrangement of the film. Its form is of a sort that usually isn't the lowest at this charge.", "r²SCAN": 0.056, "LAK": 0.057, "HSE06": 0.059}, {"note": "Its form leaves a lasting rearrangement of the film. Its form is of a sort that usually isn't the lowest at this charge.", "r²SCAN": 0.081, "LAK": 0.085, "HSE06": 0.084}, {"note": "Its form is of a sort that usually isn't the lowest at this charge.", "r²SCAN": 0.081, "LAK": 0.084, "HSE06": 0.081}, {"note": "Its form leaves a lasting rearrangement of the film. Its form is of a sort that usually isn't the lowest at this charge.", "r²SCAN": 0.078, "LAK": 0.082, "HSE06": 0.079}, {"note": "Its form is of a sort that usually isn't the lowest at this charge.", "r²SCAN": 0.061, "LAK": 0.063, "HSE06": 0.063}, {"note": "Its form is of a sort that usually isn't the lowest at this charge.", "r²SCAN": 0.066, "LAK": 0.069, "HSE06": 0.066}, {"note": "Its form is of a sort that usually isn't the lowest at this charge.", "r²SCAN": 0.102, "LAK": 0.105, "HSE06": 0.105}, {"note": "Its form leaves a lasting rearrangement of the film. Its form is of a sort that usually isn't the lowest at this charge.", "r²SCAN": 0.089, "LAK": 0.093, "HSE06": 0.091}, {"note": "Its form is of a sort that usually isn't the lowest at this charge.", "r²SCAN": 0.062, "LAK": 0.064, "HSE06": 0.063}, {"note": "Its form leaves a lasting rearrangement of the film. Its form is of a sort that usually isn't the lowest at this charge.", "r²SCAN": 0.073, "LAK": 0.076, "HSE06": 0.073}, {"note": "Its form leaves a lasting rearrangement of the film. Its form is of a sort that usually isn't the lowest at this charge.", "r²SCAN": 0.063, "LAK": 0.066, "HSE06": 0.064}, {"note": "Its form is of a sort that usually isn't the lowest at this charge.", "r²SCAN": 0.038, "LAK": 0.039, "HSE06": 0.04}, {"note": "Its form is of a sort that usually isn't the lowest at this charge.", "r²SCAN": 0.063, "LAK": 0.066, "HSE06": 0.064}, {"note": "Its form leaves a lasting rearrangement of the film. Its form is of a sort that usually isn't the lowest at this charge.", "r²SCAN": 0.066, "LAK": 0.067, "HSE06": 0.069}, {"note": "Its form leaves a lasting rearrangement of the film. Its form is of a sort that usually isn't the lowest at this charge.", "r²SCAN": 0.082, "LAK": 0.086, "HSE06": 0.083}, {"note": "Its form leaves a lasting rearrangement of the film. Its form is of a sort that usually isn't the lowest at this charge.", "r²SCAN": 0.074, "LAK": 0.076, "HSE06": 0.076}, {"note": "Its form is of a sort that usually isn't the lowest at this charge.", "r²SCAN": 0.074, "LAK": 0.077, "HSE06": 0.075}], "agreement": {"margin": 0.002, "all methods": {"on_each_member's_sign": {"disagree": 0}, "on_each_pair's_order": {"agree": 409, "disagree": 0, "too_close_to_tell": 56}}, "LAK against r²SCAN": {"on_each_member's_sign": {"disagree": 0}, "on_each_pair's_order": {"agree": 417, "disagree": 0, "too_close_to_tell": 48}, "mean_difference": 0.00245, "mean_absolute_difference_as_percent_of_the_mean_size": 3.7, "mean_absolute_difference_in_changes_between_members_as_percent_of_their_mean_size": 6.3}, "HSE06 against r²SCAN": {"on_each_member's_sign": {"disagree": 0}, "on_each_pair's_order": {"agree": 413, "disagree": 0, "too_close_to_tell": 52}, "mean_difference": 0.00145, "mean_absolute_difference_as_percent_of_the_mean_size": 2.2, "mean_absolute_difference_in_changes_between_members_as_percent_of_their_mean_size": 5.7}}}, {"quantity": "the size of ¹⁷O's C_Q at the most changed O within 4 Å at charge −1, in MHz", "methods_and_checks": ["Plane-wave PAW DFT in VASP 6.6.1, with the potentials In_d, Ga_d_GW, Zn, O and H, at 450 eV, in a periodic amorphous cell of about 72 metal atoms, made self-consistent at the one k-point (¼, ¼, ¼). Each run begins with a rough one in PBEsol, which in a charged cell gives a BRMIX warning, as it starts from neutral atoms. Every run is a single point at a structure that r²SCAN relaxed in our DFT code, in a cell that a learned potential had quenched. A defect's structure is a minimum from a search about one site. It needn't be the lowest there, nor its charge the stable one. The cell has one defect for about 100 O, and a uniform background cancels any charge. Its O are matched to the perfect film's by the least movement, which also names any vacant site, and a distance from the defect is from the nearest of that site and its H. r²SCAN and LAK are meta-GGAs, and HSE06 is a screened hybrid. A quadrupole coupling, as NMR sees it, is C_Q = eQV_zz/h, where V_zz is the largest principal value in size of the electric field gradient at the nucleus, with the atoms at rest and no spin. η is that tensor's asymmetry, from 0 to 1, and near 1 the sign of C_Q means little. Q is 2.85783 for ²H, −25.58 for ¹⁷O, 772 for ¹¹⁵In, 107 for ⁷¹Ga and 122 for ⁶⁷Zn, in mb (Pyykkö, Mol. Phys. 116, 1328, 2018), the last good to 8%. The cores are frozen, so their polarisation is left out. The atoms described are any H, any hydroxyl's O, the nearest metal to any H on metal and, where electrons are trapped, the nearby metal or pair of metals whose spheres gain most s electrons in r²SCAN. Beside an H, those must also match the metals that hold the electrons in our DFT code. If that leaves no O or no metal, the most changed one is added, which is that within 4 Å whose 1s level the defect moves most, up or down. In, Ga and Zn count as bonded to O within 2.65, 2.35 and 2.5 Å, and to H within 2.45, 2.2 and 2.25, and H to O within 1.3. Against PySCF's r²SCAN with all electrons in 11 small molecules, the gradients at In, Ga and Zn were on average 10 to 12% too small with the usual potentials, and 2 to 4% with semicore ones, which free the next s and p shells. With either they were about 4% too small at O, and 3% too large at H. In four cells of amorphous InGaZnO₄, semicore potentials raised In's by 10%, Ga's by 9% and Zn's by 4%. No value here is corrected for that. In five defects' cells with the usual potentials, a cutoff of 600 eV or four k-points moved an element's in r²SCAN by under 1% on average. No larger cell was tried, and no second code has repeated a film. Against seven measured couplings of Zn, Ga and O in crystalline oxides and hydroxides, r²SCAN's median miss was 20%, which misses our bar of 15%, LAK's 20% and HSE06's 18%. r²SCAN's were 20 to 26% too small at three Ga, 43% at the one Zn, and up to 17% too large at three O. With semicore potentials, which we tried afterwards, its median miss was 18%. We found none at In or H, or in a film."], "members": [{"member": "cell 1, site 118, O 155 (Ga2Zn2)", "note": "Its form leaves a lasting rearrangement of the film. Its form is of a sort that usually isn't the lowest at this charge.", "r²SCAN": 2.66, "LAK": 2.56, "HSE06": 2.75}, {"member": "cell 1, site 132, O 159 (InGa2Zn)", "note": "Its form leaves a lasting rearrangement of the film. Its form is of a sort that usually isn't the lowest at this charge.", "r²SCAN": 2.93, "LAK": 2.81, "HSE06": 2.99}, {"member": "cell 1, site 136, O 136 (Ga3Zn)", "note": "Its form leaves a lasting rearrangement of the film. Its form is of a sort that usually isn't the lowest at this charge.", "r²SCAN": 4.14, "LAK": 3.98, "HSE06": 4.26}, {"member": "cell 1, site 142, O 79 (InGa2)", "note": "Its form is of a sort that usually isn't the lowest at this charge.", "r²SCAN": 4.2, "LAK": 3.92, "HSE06": 4.4}, {"member": "cell 2, site 124, O 83 (In2Ga2)", "note": "Its form is of a sort that usually isn't the lowest at this charge.", "r²SCAN": 2.88, "LAK": 2.73, "HSE06": 2.98}, {"member": "cell 2, site 80, O 87 (InGa2)", "note": "Its form is of a sort that usually isn't the lowest at this charge.", "r²SCAN": 4.87, "LAK": 4.65, "HSE06": 4.99}, {"member": "cell 2, site 98, O 98 (InGa2Zn)", "note": "Its form leaves a lasting rearrangement of the film. Its form is of a sort that usually isn't the lowest at this charge.", "r²SCAN": 3.43, "LAK": 3.25, "HSE06": 3.56}, {"member": "cell 3, site 106, O 156 (In2Ga)", "note": "Its form is of a sort that usually isn't the lowest at this charge.", "r²SCAN": 5.43, "LAK": 5.13, "HSE06": 5.66}, {"member": "cell 3, site 118, O 141 (In3Zn)", "note": "Its form is of a sort that usually isn't the lowest at this charge.", "r²SCAN": 2.77, "LAK": 2.58, "HSE06": 2.93}, {"member": "cell 3, site 125, O 140 (InGa2)", "note": "Its form leaves a lasting rearrangement of the film. Its form is of a sort that usually isn't the lowest at this charge.", "r²SCAN": 4.34, "LAK": 4.07, "HSE06": 4.54}, {"member": "cell 3, site 150, O 147 (GaZn2)", "note": "Its form leaves a lasting rearrangement of the film. Its form is of a sort that usually isn't the lowest at this charge.", "r²SCAN": 3.99, "LAK": 3.8, "HSE06": 4.07}, {"member": "cell 4, site 139, O 127 (In2GaZn)", "note": "Its form leaves a lasting rearrangement of the film. Its form is of a sort that usually isn't the lowest at this charge.", "r²SCAN": 3.39, "LAK": 3.05, "HSE06": 3.62}, {"member": "cell 4, site 81, O 77 (In2Zn2)", "note": "Its form is of a sort that usually isn't the lowest at this charge.", "r²SCAN": 2.7, "LAK": 2.58, "HSE06": 2.81}, {"member": "cell 4, site 84, O 99 (Ga2)", "note": "Its form leaves a lasting rearrangement of the film. Its form is of a sort that usually isn't the lowest at this charge.", "r²SCAN": 4.63, "LAK": 4.39, "HSE06": 4.87}, {"member": "cell 4, site 90, O 119 (InGa2)", "note": "Its form leaves a lasting rearrangement of the film. Its form is of a sort that usually isn't the lowest at this charge.", "r²SCAN": 3.5, "LAK": 3.23, "HSE06": 3.71}, {"member": "cell 5, site 151, O 151 (InGaZn)", "note": "Its form leaves a lasting rearrangement of the film. Its form is of a sort that usually isn't the lowest at this charge.", "r²SCAN": 4.6, "LAK": 4.27, "HSE06": 4.77}, {"member": "cell 5, site 157, O 169 (InGa2Zn)", "note": "Its form is of a sort that usually isn't the lowest at this charge.", "r²SCAN": 2.32, "LAK": 2.23, "HSE06": 2.33}, {"member": "cell 5, site 161, O 117 (InGaZn)", "note": "Its form leaves a lasting rearrangement of the film. Its form is of a sort that usually isn't the lowest at this charge.", "r²SCAN": 6.11, "LAK": 5.73, "HSE06": 6.3}, {"note": "Its form is of a sort that usually isn't the lowest at this charge.", "r²SCAN": 4.41, "LAK": 4.07, "HSE06": 4.59}, {"member": "cell 6, site 110, O 110 (InGaZn)", "note": "Its form is of a sort that usually isn't the lowest at this charge.", "r²SCAN": 4.0, "LAK": 3.71, "HSE06": 4.22}, {"member": "cell 6, site 119, O 155 (Ga2Zn)", "note": "Its form is of a sort that usually isn't the lowest at this charge.", "r²SCAN": 4.59, "LAK": 4.25, "HSE06": 4.8}, {"member": "cell 6, site 138, O 129 (Ga3Zn)", "note": "Its form leaves a lasting rearrangement of the film. Its form is of a sort that usually isn't the lowest at this charge.", "r²SCAN": 2.61, "LAK": 2.47, "HSE06": 2.68}, {"member": "cell 6, site 161, O 144 (Ga2Zn)", "note": "Its form is of a sort that usually isn't the lowest at this charge.", "r²SCAN": 5.31, "LAK": 5.0, "HSE06": 5.41}, {"member": "cell 7, site 159, O 162 (Ga2Zn)", "note": "Its form leaves a lasting rearrangement of the film. Its form is of a sort that usually isn't the lowest at this charge.", "r²SCAN": 5.44, "LAK": 5.1, "HSE06": 5.6}, {"member": "cell 7, site 73, O 137 (Ga2Zn)", "note": "Its form leaves a lasting rearrangement of the film. Its form is of a sort that usually isn't the lowest at this charge.", "r²SCAN": 4.78, "LAK": 4.55, "HSE06": 4.96}, {"member": "cell 7, site 89, O 96 (InGa2Zn)", "note": "Its form is of a sort that usually isn't the lowest at this charge.", "r²SCAN": 2.81, "LAK": 2.68, "HSE06": 2.96}, {"member": "cell 7, site 97, O 81 (Ga2Zn)", "note": "Its form is of a sort that usually isn't the lowest at this charge.", "r²SCAN": 5.13, "LAK": 4.85, "HSE06": 5.3}, {"member": "cell 8, site 113, O 81 (Ga3)", "note": "Its form leaves a lasting rearrangement of the film. Its form is of a sort that usually isn't the lowest at this charge.", "r²SCAN": 4.52, "LAK": 4.3, "HSE06": 4.64}, {"member": "cell 8, site 122, O 106 (Ga3)", "note": "Its form leaves a lasting rearrangement of the film. Its form is of a sort that usually isn't the lowest at this charge.", "r²SCAN": 6.59, "LAK": 6.14, "HSE06": 6.78}, {"note": "Its form leaves a lasting rearrangement of the film. Its form is of a sort that usually isn't the lowest at this charge.", "r²SCAN": 2.44, "LAK": 2.31, "HSE06": 2.54}, {"member": "cell 8, site 91, O 79 (Ga2Zn2)", "note": "Its form is of a sort that usually isn't the lowest at this charge.", "r²SCAN": 3.91, "LAK": 3.73, "HSE06": 4.02}], "agreement": {"margin": 0.02, "all methods": {"on_each_member's_sign": {"disagree": 0}, "on_each_pair's_order": {"agree": 450, "disagree": 5, "too_close_to_tell": 10}}, "LAK against r²SCAN": {"on_each_member's_sign": {"disagree": 0}, "on_each_pair's_order": {"agree": 453, "disagree": 3, "too_close_to_tell": 9}, "mean_difference": -0.236, "mean_absolute_difference_as_percent_of_the_mean_size": 5.8, "mean_absolute_difference_in_changes_between_members_as_percent_of_their_mean_size": 8.3}, "HSE06 against r²SCAN": {"on_each_member's_sign": {"disagree": 0}, "on_each_pair's_order": {"agree": 459, "disagree": 1, "too_close_to_tell": 5}, "mean_difference": 0.149, "mean_absolute_difference_as_percent_of_the_mean_size": 3.7, "mean_absolute_difference_in_changes_between_members_as_percent_of_their_mean_size": 5.1}}}, {"quantity": "the size of ¹⁷O's C_Q at a hydroxyl's O at charge +1, in MHz", "methods_and_checks": ["Plane-wave PAW DFT in VASP 6.6.1, with the potentials In_d, Ga_d_GW, Zn, O and H, at 450 eV, in a periodic amorphous cell of about 72 metal atoms, made self-consistent at the one k-point (¼, ¼, ¼). Each run begins with a rough one in PBEsol, which in a charged cell gives a BRMIX warning, as it starts from neutral atoms. Every run is a single point at a structure that r²SCAN relaxed in our DFT code, in a cell that a learned potential had quenched. A defect's structure is a minimum from a search about one site. It needn't be the lowest there, nor its charge the stable one. The cell has one defect for about 100 O, and a uniform background cancels any charge. Its O are matched to the perfect film's by the least movement, which also names any vacant site, and a distance from the defect is from the nearest of that site and its H. r²SCAN and LAK are meta-GGAs, and HSE06 is a screened hybrid. A quadrupole coupling, as NMR sees it, is C_Q = eQV_zz/h, where V_zz is the largest principal value in size of the electric field gradient at the nucleus, with the atoms at rest and no spin. η is that tensor's asymmetry, from 0 to 1, and near 1 the sign of C_Q means little. Q is 2.85783 for ²H, −25.58 for ¹⁷O, 772 for ¹¹⁵In, 107 for ⁷¹Ga and 122 for ⁶⁷Zn, in mb (Pyykkö, Mol. Phys. 116, 1328, 2018), the last good to 8%. The cores are frozen, so their polarisation is left out. The atoms described are any H, any hydroxyl's O, the nearest metal to any H on metal and, where electrons are trapped, the nearby metal or pair of metals whose spheres gain most s electrons in r²SCAN. Beside an H, those must also match the metals that hold the electrons in our DFT code. If that leaves no O or no metal, the most changed one is added, which is that within 4 Å whose 1s level the defect moves most, up or down. In, Ga and Zn count as bonded to O within 2.65, 2.35 and 2.5 Å, and to H within 2.45, 2.2 and 2.25, and H to O within 1.3. Against PySCF's r²SCAN with all electrons in 11 small molecules, the gradients at In, Ga and Zn were on average 10 to 12% too small with the usual potentials, and 2 to 4% with semicore ones, which free the next s and p shells. With either they were about 4% too small at O, and 3% too large at H. In four cells of amorphous InGaZnO₄, semicore potentials raised In's by 10%, Ga's by 9% and Zn's by 4%. No value here is corrected for that. In five defects' cells with the usual potentials, a cutoff of 600 eV or four k-points moved an element's in r²SCAN by under 1% on average. No larger cell was tried, and no second code has repeated a film. Against seven measured couplings of Zn, Ga and O in crystalline oxides and hydroxides, r²SCAN's median miss was 20%, which misses our bar of 15%, LAK's 20% and HSE06's 18%. r²SCAN's were 20 to 26% too small at three Ga, 43% at the one Zn, and up to 17% too large at three O. With semicore potentials, which we tried afterwards, its median miss was 18%. We found none at In or H, or in a film."], "members": [{"member": "cell 1, site 118, O 160 (Ga2)", "note": "Its form lies over another that a wider search found at its site.", "r²SCAN": 6.4, "LAK": 6.7, "HSE06": 6.4}, {"member": "cell 1, site 132, O 72 (Ga2Zn)", "r²SCAN": 5.18, "LAK": 5.55, "HSE06": 5.17}, {"member": "cell 1, site 136, O 139 (Ga2)", "note": "Its form leaves a lasting rearrangement of the film.", "r²SCAN": 6.1, "LAK": 6.01, "HSE06": 6.22}, {"member": "cell 1, site 142, O 95 (InZn2)", "note": "Its form leaves a lasting rearrangement of the film.", "r²SCAN": 5.42, "LAK": 5.71, "HSE06": 5.48}, {"member": "cell 2, site 124, O 83 (In2)", "note": "Its form leaves a lasting rearrangement of the film.", "r²SCAN": 6.56, "LAK": 6.71, "HSE06": 6.64}, {"member": "cell 2, site 80, O 77 (In2Ga)", "r²SCAN": 5.88, "LAK": 6.18, "HSE06": 5.86}, {"member": "cell 2, site 98, O 98 (InGa)", "r²SCAN": 5.47, "LAK": 5.32, "HSE06": 5.62}, {"member": "cell 3, site 106, O 107 (In2)", "r²SCAN": 6.1, "LAK": 6.02, "HSE06": 6.24}, {"member": "cell 3, site 118, O 84 (GaZn)", "r²SCAN": 4.88, "LAK": 5.12, "HSE06": 4.94}, {"member": "cell 3, site 125, O 74 (Zn2)", "LAK": 7.33, "HSE06": 7.6}, {"member": "cell 3, site 150, O 120 (In2Zn)", "r²SCAN": 6.16, "LAK": 6.49, "HSE06": 6.14}, {"member": "cell 4, site 139, O 76 (GaZn2)", "r²SCAN": 5.19, "LAK": 5.5, "HSE06": 5.24}, {"member": "cell 4, site 81, O 158 (InGaZn)", "r²SCAN": 6.29, "LAK": 6.54, "HSE06": 6.29}, {"member": "cell 4, site 84, O 101 (InGa)", "note": "Its form leaves a lasting rearrangement of the film.", "r²SCAN": 7.22, "LAK": 6.87, "HSE06": 7.41}, {"member": "cell 4, site 90, O 90 (Zn3)", "r²SCAN": 6.37, "LAK": 6.7, "HSE06": 6.4}, {"member": "cell 5, site 151, O 120 (GaZn)", "r²SCAN": 5.99, "LAK": 6.17}, {"member": "cell 5, site 157, O 157 (In2Zn)", "r²SCAN": 4.93, "LAK": 5.33, "HSE06": 4.91}, {"member": "cell 5, site 161, O 153 (Ga2)", "r²SCAN": 7.31, "LAK": 7.2, "HSE06": 7.45}, {"note": "Its form leaves a lasting rearrangement of the film. Its form lies over another that a wider search found at its site.", "r²SCAN": 7.55, "LAK": 7.28, "HSE06": 7.69}, {"r²SCAN": 7.66, "LAK": 7.38, "HSE06": 7.8}, {"member": "cell 6, site 110, O 132 (GaZn)", "r²SCAN": 7.16, "LAK": 7.25, "HSE06": 7.27}, {"member": "cell 6, site 119, O 83 (InGa)", "r²SCAN": 5.26, "LAK": 5.16, "HSE06": 5.42}, {"member": "cell 6, site 138, O 116 (Ga2)", "r²SCAN": 6.29, "LAK": 6.17, "HSE06": 6.39}, {"member": "cell 6, site 161, O 161 (GaZn)", "r²SCAN": 6.05, "LAK": 6.2, "HSE06": 6.12}, {"member": "cell 7, site 159, O 159 (Ga2)", "r²SCAN": 4.95, "LAK": 4.86, "HSE06": 5.06}, {"member": "cell 7, site 73, O 158 (InGa)", "r²SCAN": 5.18, "LAK": 5.06, "HSE06": 5.33}, {"member": "cell 7, site 89, O 168 (In2Zn)", "r²SCAN": 6.76, "LAK": 7.07, "HSE06": 6.73}, {"member": "cell 7, site 97, O 161 (InGaZn)", "r²SCAN": 4.49, "LAK": 4.68, "HSE06": 4.55}, {"member": "cell 8, site 113, O 158 (GaZn)", "note": "Its form leaves a lasting rearrangement of the film.", "r²SCAN": 5.42, "LAK": 5.28, "HSE06": 5.57}, {"member": "cell 8, site 122, O 122 (Ga2)", "note": "Its form leaves a lasting rearrangement of the film.", "r²SCAN": 7.89, "LAK": 7.61, "HSE06": 8.08}, {"r²SCAN": 5.0, "LAK": 5.3, "HSE06": 4.98}, {"member": "cell 8, site 91, O 103 (InGa)", "r²SCAN": 5.91, "LAK": 6.13, "HSE06": 5.99}]}, {"quantity": "the size of ¹⁷O's C_Q at a hydroxyl's O at charge −1 (with two electrons trapped on metals), in MHz", "methods_and_checks": ["Plane-wave PAW DFT in VASP 6.6.1, with the potentials In_d, Ga_d_GW, Zn, O and H, at 450 eV, in a periodic amorphous cell of about 72 metal atoms, made self-consistent at the one k-point (¼, ¼, ¼). Each run begins with a rough one in PBEsol, which in a charged cell gives a BRMIX warning, as it starts from neutral atoms. Every run is a single point at a structure that r²SCAN relaxed in our DFT code, in a cell that a learned potential had quenched. A defect's structure is a minimum from a search about one site. It needn't be the lowest there, nor its charge the stable one. The cell has one defect for about 100 O, and a uniform background cancels any charge. Its O are matched to the perfect film's by the least movement, which also names any vacant site, and a distance from the defect is from the nearest of that site and its H. r²SCAN and LAK are meta-GGAs, and HSE06 is a screened hybrid. A quadrupole coupling, as NMR sees it, is C_Q = eQV_zz/h, where V_zz is the largest principal value in size of the electric field gradient at the nucleus, with the atoms at rest and no spin. η is that tensor's asymmetry, from 0 to 1, and near 1 the sign of C_Q means little. Q is 2.85783 for ²H, −25.58 for ¹⁷O, 772 for ¹¹⁵In, 107 for ⁷¹Ga and 122 for ⁶⁷Zn, in mb (Pyykkö, Mol. Phys. 116, 1328, 2018), the last good to 8%. The cores are frozen, so their polarisation is left out. The atoms described are any H, any hydroxyl's O, the nearest metal to any H on metal and, where electrons are trapped, the nearby metal or pair of metals whose spheres gain most s electrons in r²SCAN. Beside an H, those must also match the metals that hold the electrons in our DFT code. If that leaves no O or no metal, the most changed one is added, which is that within 4 Å whose 1s level the defect moves most, up or down. In, Ga and Zn count as bonded to O within 2.65, 2.35 and 2.5 Å, and to H within 2.45, 2.2 and 2.25, and H to O within 1.3. Against PySCF's r²SCAN with all electrons in 11 small molecules, the gradients at In, Ga and Zn were on average 10 to 12% too small with the usual potentials, and 2 to 4% with semicore ones, which free the next s and p shells. With either they were about 4% too small at O, and 3% too large at H. In four cells of amorphous InGaZnO₄, semicore potentials raised In's by 10%, Ga's by 9% and Zn's by 4%. No value here is corrected for that. In five defects' cells with the usual potentials, a cutoff of 600 eV or four k-points moved an element's in r²SCAN by under 1% on average. No larger cell was tried, and no second code has repeated a film. Against seven measured couplings of Zn, Ga and O in crystalline oxides and hydroxides, r²SCAN's median miss was 20%, which misses our bar of 15%, LAK's 20% and HSE06's 18%. r²SCAN's were 20 to 26% too small at three Ga, 43% at the one Zn, and up to 17% too large at three O. With semicore potentials, which we tried afterwards, its median miss was 18%. We found none at In or H, or in a film."], "members": [{"member": "cell 1, site 118, O 96 (Ga2)", "note": "Its form is of a sort that in HSE06 is almost never as stable as charge +1, except in Ga-rich films with no In.", "r²SCAN": 7.67, "LAK": 7.53, "HSE06": 7.77}, {"member": "cell 1, site 132, O 74 (GaZn)", "note": "Its form is of a sort that in HSE06 is almost never as stable as charge +1, except in Ga-rich films with no In.", "r²SCAN": 6.94, "LAK": 6.85, "HSE06": 7.09}, {"member": "cell 1, site 136, O 89 (InGa2)", "note": "Its form is of a sort that in HSE06 is almost never as stable as charge +1, except in Ga-rich films with no In.", "r²SCAN": 4.59, "LAK": 4.81, "HSE06": 4.78}, {"member": "cell 1, site 142, O 106 (In2Ga)", "note": "Its form leaves a lasting rearrangement of the film. Its form is of a sort that in HSE06 is almost never as stable as charge +1, except in Ga-rich films with no In.", "r²SCAN": 4.39, "LAK": 4.33, "HSE06": 4.57}, {"member": "cell 2, site 124, O 84 (InGa)", "note": "Its form leaves a lasting rearrangement of the film. Its form lies over another that a wider search found at its site. Its form is of a sort that in HSE06 is almost never as stable as charge +1, except in Ga-rich films with no In.", "r²SCAN": 6.46, "LAK": 6.74, "HSE06": 6.45}, {"member": "cell 2, site 124, from a search of the whole cell, O 83 (In3)", "note": "Its form leaves a lasting rearrangement of the film. Its form is of a sort that in HSE06 is almost never as stable as charge +1, except in Ga-rich films with no In.", "r²SCAN": 6.08, "LAK": 6.24, "HSE06": 6.15}, {"member": "cell 2, site 126, O 83 (In2Ga)", "note": "Its form leaves a lasting rearrangement of the film. Its form is of a sort that in HSE06 is almost never as stable as charge +1, except in Ga-rich films with no In.", "r²SCAN": 5.8, "LAK": 6.14, "HSE06": 5.75}, {"member": "cell 2, site 80, O 151 (InGa)", "note": "Its form is shallow in r²SCAN, and may ionise in a larger cell. Its form leaves a lasting rearrangement of the film. Its form is of a sort that in HSE06 is almost never as stable as charge +1, except in Ga-rich films with no In.", "r²SCAN": 3.66, "LAK": 3.64, "HSE06": 3.84}, {"member": "cell 2, site 98, O 98 (InGa)", "note": "Its form leaves a lasting rearrangement of the film. Its form is of a sort that in HSE06 is almost never as stable as charge +1, except in Ga-rich films with no In.", "r²SCAN": 5.17, "LAK": 5.07, "HSE06": 5.33}, {"member": "cell 3, site 106, O 121 (In2)", "note": "Its form is shallow in r²SCAN, and may ionise in a larger cell. Its form leaves a lasting rearrangement of the film. Its form lies over another that a wider search found at its site. Its form is of a sort that in HSE06 is almost never as stable as charge +1, except in Ga-rich films with no In.", "r²SCAN": 5.78, "LAK": 5.69, "HSE06": 5.92}, {"member": "cell 3, site 118, O 141 (In2Zn)", "note": "Its form is of a sort that in HSE06 is almost never as stable as charge +1, except in Ga-rich films with no In.", "r²SCAN": 4.54, "LAK": 4.85, "HSE06": 4.54}, {"member": "cell 3, site 125, O 149 (GaZn)", "note": "Its form is shallow in r²SCAN, and may ionise in a larger cell. Its form lies over another that a wider search found at its site. Its form is of a sort that in HSE06 is almost never as stable as charge +1, except in Ga-rich films with no In.", "r²SCAN": 5.42, "LAK": 5.22, "HSE06": 5.52}, {"member": "cell 3, site 150, O 148 (InGa)", "note": "Its form is shallow in r²SCAN, and may ionise in a larger cell. Its form is of a sort that in HSE06 is almost never as stable as charge +1, except in Ga-rich films with no In.", "r²SCAN": 6.08, "LAK": 6.29, "HSE06": 6.32}, {"member": "cell 4, site 139, O 153 (GaZn)", "note": "Its form leaves a lasting rearrangement of the film. Its form is of a sort that in HSE06 is almost never as stable as charge +1, except in Ga-rich films with no In.", "r²SCAN": 7.23, "LAK": 7.56, "HSE06": 7.23}, {"member": "cell 4, site 81, O 81 (InGa)", "note": "Its form is shallow in r²SCAN, and may ionise in a larger cell. Its form leaves a lasting rearrangement of the film. Its form is of a sort that in HSE06 is almost never as stable as charge +1, except in Ga-rich films with no In.", "r²SCAN": 5.96, "LAK": 5.92, "HSE06": 6.14}, {"member": "cell 4, site 84, O 103 (InGaZn)", "note": "Its form is shallow in r²SCAN, and may ionise in a larger cell. Its form is of a sort that in HSE06 is almost never as stable as charge +1, except in Ga-rich films with no In.", "r²SCAN": 5.92, "LAK": 6.33, "HSE06": 5.86}, {"member": "cell 4, site 90, O 90 (Zn3)", "note": "Its form leaves a lasting rearrangement of the film. Its form is of a sort that in HSE06 is almost never as stable as charge +1, except in Ga-rich films with no In.", "r²SCAN": 6.43, "LAK": 6.77, "HSE06": 6.46}, {"member": "cell 5, site 151, O 89 (Ga2)", "note": "Its form leaves a lasting rearrangement of the film. Its form is of a sort that in HSE06 is almost never as stable as charge +1, except in Ga-rich films with no In.", "r²SCAN": 6.14, "LAK": 6.35, "HSE06": 6.15}, {"member": "cell 5, site 157, O 157 (In2Zn)", "note": "Its form leaves a lasting rearrangement of the film. Its form is of a sort that in HSE06 is almost never as stable as charge +1, except in Ga-rich films with no In.", "r²SCAN": 4.69, "LAK": 5.03, "HSE06": 4.67}, {"member": "cell 5, site 161, O 77 (GaZn)", "note": "Its form is shallow in r²SCAN, and may ionise in a larger cell. Its form is of a sort that in HSE06 is almost never as stable as charge +1, except in Ga-rich films with no In.", "r²SCAN": 6.81, "LAK": 7.01, "HSE06": 6.82}, {"note": "Its form is of a sort that in HSE06 is almost never as stable as charge +1, except in Ga-rich films with no In."}, {"member": "cell 6, site 110, O 100 (In2Ga)", "note": "Its form leaves a lasting rearrangement of the film. Its form is of a sort that in HSE06 is almost never as stable as charge +1, except in Ga-rich films with no In.", "r²SCAN": 5.62, "LAK": 6.01, "HSE06": 5.62}, {"member": "cell 6, site 119, O 75 (Ga2)", "note": "Its form leaves a lasting rearrangement of the film. Its form is of a sort that in HSE06 is almost never as stable as charge +1, except in Ga-rich films with no In.", "r²SCAN": 6.63, "LAK": 6.51, "HSE06": 6.75}, {"member": "cell 6, site 138, O 73 (In2Ga)", "note": "Its form leaves a lasting rearrangement of the film. Its form is of a sort that in HSE06 is almost never as stable as charge +1, except in Ga-rich films with no In.", "r²SCAN": 4.34, "LAK": 4.65, "HSE06": 4.34}, {"member": "cell 6, site 161, O 102 (GaZn)", "note": "Its form is shallow in r²SCAN, and may ionise in a larger cell. Its form leaves a lasting rearrangement of the film. Its form is of a sort that in HSE06 is almost never as stable as charge +1, except in Ga-rich films with no In.", "r²SCAN": 6.13, "LAK": 6.35, "HSE06": 6.17}, {"member": "cell 7, site 159, O 162 (GaZn2)", "note": "Its form leaves a lasting rearrangement of the film. Its form is of a sort that in HSE06 is almost never as stable as charge +1, except in Ga-rich films with no In.", "r²SCAN": 4.56, "LAK": 4.63, "HSE06": 4.64}, {"member": "cell 7, site 73, O 154 (InGa2)", "note": "Its form is shallow in r²SCAN, and may ionise in a larger cell. Its form leaves a lasting rearrangement of the film. Its form is of a sort that in HSE06 is almost never as stable as charge +1, except in Ga-rich films with no In.", "r²SCAN": 5.85, "LAK": 6.11, "HSE06": 5.88}, {"member": "cell 7, site 89, O 168 (In2Zn2)", "note": "Its form is shallow in r²SCAN, and may ionise in a larger cell. Its form leaves a lasting rearrangement of the film. Its form is of a sort that in HSE06 is almost never as stable as charge +1, except in Ga-rich films with no In.", "r²SCAN": 6.31, "LAK": 6.65, "HSE06": 6.31}, {"member": "cell 7, site 97, O 81 (InGaZn)", "note": "Its form is of a sort that in HSE06 is almost never as stable as charge +1, except in Ga-rich films with no In.", "HSE06": 6.24}, {"member": "cell 8, site 113, O 101 (Zn2)", "note": "Its form leaves a lasting rearrangement of the film. Its form lies over another that a wider search found at its site. Its form is of a sort that in HSE06 is almost never as stable as charge +1, except in Ga-rich films with no In.", "r²SCAN": 4.1, "LAK": 4.45, "HSE06": 4.19}, {"member": "cell 8, site 122, O 122 (Ga2)", "note": "Its form is shallow in r²SCAN, and may ionise in a larger cell. Its form leaves a lasting rearrangement of the film. Its form is of a sort that in HSE06 is almost never as stable as charge +1, except in Ga-rich films with no In.", "r²SCAN": 8.15, "LAK": 7.87, "HSE06": 8.31}, {"note": "Its form leaves a lasting rearrangement of the film. Its form is of a sort that in HSE06 is almost never as stable as charge +1, except in Ga-rich films with no In."}, {"member": "cell 8, site 91, O 103 (In2Ga)", "note": "Its form is shallow in r²SCAN, and may ionise in a larger cell. Its form is of a sort that in HSE06 is almost never as stable as charge +1, except in Ga-rich films with no In.", "r²SCAN": 6.36, "LAK": 6.56, "HSE06": 6.38}]}, {"quantity": "the size of ⁶⁷Zn's C_Q at the most changed metal within 4 Å at charge +1, in MHz", "methods_and_checks": ["Plane-wave PAW DFT in VASP 6.6.1, with the potentials In_d, Ga_d_GW, Zn, O and H, at 450 eV, in a periodic amorphous cell of about 72 metal atoms, made self-consistent at the one k-point (¼, ¼, ¼). Each run begins with a rough one in PBEsol, which in a charged cell gives a BRMIX warning, as it starts from neutral atoms. Every run is a single point at a structure that r²SCAN relaxed in our DFT code, in a cell that a learned potential had quenched. A defect's structure is a minimum from a search about one site. It needn't be the lowest there, nor its charge the stable one. The cell has one defect for about 100 O, and a uniform background cancels any charge. Its O are matched to the perfect film's by the least movement, which also names any vacant site, and a distance from the defect is from the nearest of that site and its H. r²SCAN and LAK are meta-GGAs, and HSE06 is a screened hybrid. A quadrupole coupling, as NMR sees it, is C_Q = eQV_zz/h, where V_zz is the largest principal value in size of the electric field gradient at the nucleus, with the atoms at rest and no spin. η is that tensor's asymmetry, from 0 to 1, and near 1 the sign of C_Q means little. Q is 2.85783 for ²H, −25.58 for ¹⁷O, 772 for ¹¹⁵In, 107 for ⁷¹Ga and 122 for ⁶⁷Zn, in mb (Pyykkö, Mol. Phys. 116, 1328, 2018), the last good to 8%. The cores are frozen, so their polarisation is left out. The atoms described are any H, any hydroxyl's O, the nearest metal to any H on metal and, where electrons are trapped, the nearby metal or pair of metals whose spheres gain most s electrons in r²SCAN. Beside an H, those must also match the metals that hold the electrons in our DFT code. If that leaves no O or no metal, the most changed one is added, which is that within 4 Å whose 1s level the defect moves most, up or down. In, Ga and Zn count as bonded to O within 2.65, 2.35 and 2.5 Å, and to H within 2.45, 2.2 and 2.25, and H to O within 1.3. Against PySCF's r²SCAN with all electrons in 11 small molecules, the gradients at In, Ga and Zn were on average 10 to 12% too small with the usual potentials, and 2 to 4% with semicore ones, which free the next s and p shells. With either they were about 4% too small at O, and 3% too large at H. In four cells of amorphous InGaZnO₄, semicore potentials raised In's by 10%, Ga's by 9% and Zn's by 4%. No value here is corrected for that. In five defects' cells with the usual potentials, a cutoff of 600 eV or four k-points moved an element's in r²SCAN by under 1% on average. No larger cell was tried, and no second code has repeated a film. Against seven measured couplings of Zn, Ga and O in crystalline oxides and hydroxides, r²SCAN's median miss was 20%, which misses our bar of 15%, LAK's 20% and HSE06's 18%. r²SCAN's were 20 to 26% too small at three Ga, 43% at the one Zn, and up to 17% too large at three O. With semicore potentials, which we tried afterwards, its median miss was 18%. We found none at In or H, or in a film."], "members": [{"member": "cell 1, site 118, Zn 70 (4 O)", "note": "Its form lies over another that a wider search found at its site.", "r²SCAN": 18.2, "LAK": 18.5, "HSE06": 19.1}, {"member": "cell 1, site 132, Zn 63 (5 O)", "r²SCAN": 19.7, "LAK": 20.2, "HSE06": 20.1}, {"member": "cell 1, site 136, Zn 66 (4 O)", "note": "Its form leaves a lasting rearrangement of the film.", "r²SCAN": 22.6, "LAK": 22.8, "HSE06": 23.5}, {"member": "cell 2, site 98, Zn 67 (4 O)", "LAK": 30.5, "HSE06": 31.8}, {"member": "cell 4, site 90, Zn 59 (4 O)", "r²SCAN": 28.2, "LAK": 28.5, "HSE06": 29.5}, {"member": "cell 5, site 151, Zn 69 (4 O)", "r²SCAN": 18.7, "LAK": 19.1, "HSE06": 19.1}, {"note": "Its form leaves a lasting rearrangement of the film. Its form lies over another that a wider search found at its site.", "r²SCAN": 19.4, "LAK": 19.7, "HSE06": 20.1}, {"r²SCAN": 20.4, "LAK": 20.8, "HSE06": 21.2}, {"member": "cell 7, site 73, Zn 57 (4 O)", "r²SCAN": 28.7, "LAK": 28.9, "HSE06": 29.9}, {"member": "cell 7, site 89, Zn 71 (5 O)", "r²SCAN": 23.3, "LAK": 23.7, "HSE06": 24.1}, {"member": "cell 8, site 113, Zn 71 (4 O)", "note": "Its form leaves a lasting rearrangement of the film.", "r²SCAN": 37.6, "LAK": 37.8, "HSE06": 38.2}, {"r²SCAN": 26.5, "LAK": 27.1, "HSE06": 27.0}, {"member": "cell 8, site 91, Zn 69 (3 O)", "r²SCAN": 54.0, "LAK": 54.9, "HSE06": 54.6}]}, {"quantity": "the size of ¹¹⁵In's C_Q at a metal with a share of the trapped electrons at charge −1 (with two electrons trapped on metals), in MHz", "methods_and_checks": ["Plane-wave PAW DFT in VASP 6.6.1, with the potentials In_d, Ga_d_GW, Zn, O and H, at 450 eV, in a periodic amorphous cell of about 72 metal atoms, made self-consistent at the one k-point (¼, ¼, ¼). Each run begins with a rough one in PBEsol, which in a charged cell gives a BRMIX warning, as it starts from neutral atoms. Every run is a single point at a structure that r²SCAN relaxed in our DFT code, in a cell that a learned potential had quenched. A defect's structure is a minimum from a search about one site. It needn't be the lowest there, nor its charge the stable one. The cell has one defect for about 100 O, and a uniform background cancels any charge. Its O are matched to the perfect film's by the least movement, which also names any vacant site, and a distance from the defect is from the nearest of that site and its H. r²SCAN and LAK are meta-GGAs, and HSE06 is a screened hybrid. A quadrupole coupling, as NMR sees it, is C_Q = eQV_zz/h, where V_zz is the largest principal value in size of the electric field gradient at the nucleus, with the atoms at rest and no spin. η is that tensor's asymmetry, from 0 to 1, and near 1 the sign of C_Q means little. Q is 2.85783 for ²H, −25.58 for ¹⁷O, 772 for ¹¹⁵In, 107 for ⁷¹Ga and 122 for ⁶⁷Zn, in mb (Pyykkö, Mol. Phys. 116, 1328, 2018), the last good to 8%. The cores are frozen, so their polarisation is left out. The atoms described are any H, any hydroxyl's O, the nearest metal to any H on metal and, where electrons are trapped, the nearby metal or pair of metals whose spheres gain most s electrons in r²SCAN. Beside an H, those must also match the metals that hold the electrons in our DFT code. If that leaves no O or no metal, the most changed one is added, which is that within 4 Å whose 1s level the defect moves most, up or down. In, Ga and Zn count as bonded to O within 2.65, 2.35 and 2.5 Å, and to H within 2.45, 2.2 and 2.25, and H to O within 1.3. Against PySCF's r²SCAN with all electrons in 11 small molecules, the gradients at In, Ga and Zn were on average 10 to 12% too small with the usual potentials, and 2 to 4% with semicore ones, which free the next s and p shells. With either they were about 4% too small at O, and 3% too large at H. In four cells of amorphous InGaZnO₄, semicore potentials raised In's by 10%, Ga's by 9% and Zn's by 4%. No value here is corrected for that. In five defects' cells with the usual potentials, a cutoff of 600 eV or four k-points moved an element's in r²SCAN by under 1% on average. No larger cell was tried, and no second code has repeated a film. Against seven measured couplings of Zn, Ga and O in crystalline oxides and hydroxides, r²SCAN's median miss was 20%, which misses our bar of 15%, LAK's 20% and HSE06's 18%. r²SCAN's were 20 to 26% too small at three Ga, 43% at the one Zn, and up to 17% too large at three O. With semicore potentials, which we tried afterwards, its median miss was 18%. We found none at In or H, or in a film."], "members": [{"member": "cell 1, site 132, In 5 (3 O)", "note": "Its form is of a sort that in HSE06 is almost never as stable as charge +1, except in Ga-rich films with no In.", "r²SCAN": 408.0, "HSE06": 425.0}, {"member": "cell 1, site 142, In 15 (4 O)", "note": "Its form leaves a lasting rearrangement of the film. Its form is of a sort that in HSE06 is almost never as stable as charge +1, except in Ga-rich films with no In.", "r²SCAN": 370.0, "LAK": 381.0, "HSE06": 392.0}, {"member": "cell 2, site 124, In 16 (3 O)", "note": "Its form leaves a lasting rearrangement of the film. Its form lies over another that a wider search found at its site. Its form is of a sort that in HSE06 is almost never as stable as charge +1, except in Ga-rich films with no In.", "r²SCAN": 362.0, "LAK": 371.0, "HSE06": 383.0}, {"member": "cell 2, site 126, In 16 (3 O)", "note": "Its form leaves a lasting rearrangement of the film. Its form is of a sort that in HSE06 is almost never as stable as charge +1, except in Ga-rich films with no In.", "r²SCAN": 451.0, "LAK": 460.0, "HSE06": 478.0}, {"member": "cell 2, site 80, In 15 (5 O)", "note": "Its form is shallow in r²SCAN, and may ionise in a larger cell. Its form leaves a lasting rearrangement of the film. Its form is of a sort that in HSE06 is almost never as stable as charge +1, except in Ga-rich films with no In.", "r²SCAN": 318.0, "LAK": 322.0, "HSE06": 342.0}, {"member": "cell 3, site 106, In 12 (4 O)", "note": "Its form is shallow in r²SCAN, and may ionise in a larger cell. Its form leaves a lasting rearrangement of the film. Its form lies over another that a wider search found at its site. Its form is of a sort that in HSE06 is almost never as stable as charge +1, except in Ga-rich films with no In.", "r²SCAN": 205.0, "LAK": 214.0, "HSE06": 221.0}, {"member": "cell 3, site 106, In 5 (4 O)", "note": "Its form is shallow in r²SCAN, and may ionise in a larger cell. Its form leaves a lasting rearrangement of the film. Its form lies over another that a wider search found at its site. Its form is of a sort that in HSE06 is almost never as stable as charge +1, except in Ga-rich films with no In.", "r²SCAN": 294.0, "LAK": 282.0, "HSE06": 303.0}, {"member": "cell 3, site 118, In 0 (5 O)", "note": "Its form is of a sort that in HSE06 is almost never as stable as charge +1, except in Ga-rich films with no In.", "r²SCAN": 259.0, "LAK": 274.0, "HSE06": 277.0}, {"member": "cell 3, site 118, In 15 (4 O)", "note": "Its form is of a sort that in HSE06 is almost never as stable as charge +1, except in Ga-rich films with no In.", "r²SCAN": 314.0, "LAK": 322.0, "HSE06": 333.0}, {"member": "cell 3, site 150, In 1 (4 O)", "note": "Its form is shallow in r²SCAN, and may ionise in a larger cell. Its form is of a sort that in HSE06 is almost never as stable as charge +1, except in Ga-rich films with no In.", "r²SCAN": 334.0, "LAK": 350.0, "HSE06": 362.0}, {"member": "cell 4, site 139, In 6 (3 O)", "note": "Its form leaves a lasting rearrangement of the film. Its form is of a sort that in HSE06 is almost never as stable as charge +1, except in Ga-rich films with no In.", "LAK": 401.0, "HSE06": 420.0}, {"member": "cell 4, site 81, In 13 (3 O)", "note": "Its form is shallow in r²SCAN, and may ionise in a larger cell. Its form leaves a lasting rearrangement of the film. Its form is of a sort that in HSE06 is almost never as stable as charge +1, except in Ga-rich films with no In.", "r²SCAN": 249.0, "LAK": 253.0, "HSE06": 257.0}, {"member": "cell 4, site 84, In 13 (4 O)", "note": "Its form is shallow in r²SCAN, and may ionise in a larger cell. Its form is of a sort that in HSE06 is almost never as stable as charge +1, except in Ga-rich films with no In.", "r²SCAN": 371.0, "LAK": 391.0, "HSE06": 400.0}, {"member": "cell 4, site 90, In 16 (4 O)", "note": "Its form leaves a lasting rearrangement of the film. Its form is of a sort that in HSE06 is almost never as stable as charge +1, except in Ga-rich films with no In.", "r²SCAN": 263.0, "LAK": 278.0, "HSE06": 284.0}, {"member": "cell 5, site 151, In 3 (4 O)", "note": "Its form leaves a lasting rearrangement of the film. Its form is of a sort that in HSE06 is almost never as stable as charge +1, except in Ga-rich films with no In.", "r²SCAN": 276.0, "LAK": 286.0, "HSE06": 296.0}, {"member": "cell 5, site 161, In 16 (2 O)", "note": "Its form is shallow in r²SCAN, and may ionise in a larger cell. Its form is of a sort that in HSE06 is almost never as stable as charge +1, except in Ga-rich films with no In.", "r²SCAN": 401.0, "LAK": 397.0, "HSE06": 416.0}, {"note": "Its form is of a sort that in HSE06 is almost never as stable as charge +1, except in Ga-rich films with no In."}, {"member": "cell 6, site 110, In 8 (5 O)", "note": "Its form leaves a lasting rearrangement of the film. Its form is of a sort that in HSE06 is almost never as stable as charge +1, except in Ga-rich films with no In.", "r²SCAN": 262.0, "LAK": 275.0, "HSE06": 281.0}, {"member": "cell 6, site 119, In 14 (3 O)", "note": "Its form leaves a lasting rearrangement of the film. Its form is of a sort that in HSE06 is almost never as stable as charge +1, except in Ga-rich films with no In.", "r²SCAN": 336.0, "LAK": 348.0, "HSE06": 357.0}, {"member": "cell 6, site 119, In 9 (4 O)", "note": "Its form leaves a lasting rearrangement of the film. Its form is of a sort that in HSE06 is almost never as stable as charge +1, except in Ga-rich films with no In.", "r²SCAN": 397.0, "LAK": 398.0, "HSE06": 416.0}, {"member": "cell 6, site 138, In 4 (3 O)", "note": "Its form leaves a lasting rearrangement of the film. Its form is of a sort that in HSE06 is almost never as stable as charge +1, except in Ga-rich films with no In.", "r²SCAN": 527.0, "LAK": 532.0, "HSE06": 549.0}, {"member": "cell 6, site 161, In 1 (4 O)", "note": "Its form is shallow in r²SCAN, and may ionise in a larger cell. Its form leaves a lasting rearrangement of the film. Its form is of a sort that in HSE06 is almost never as stable as charge +1, except in Ga-rich films with no In.", "r²SCAN": 200.0, "LAK": 206.0, "HSE06": 217.0}, {"member": "cell 7, site 73, In 8 (4 O)", "note": "Its form is shallow in r²SCAN, and may ionise in a larger cell. Its form leaves a lasting rearrangement of the film. Its form is of a sort that in HSE06 is almost never as stable as charge +1, except in Ga-rich films with no In.", "r²SCAN": 318.0, "LAK": 331.0, "HSE06": 336.0}, {"member": "cell 7, site 89, In 12 (3 O)", "note": "Its form is shallow in r²SCAN, and may ionise in a larger cell. Its form leaves a lasting rearrangement of the film. Its form is of a sort that in HSE06 is almost never as stable as charge +1, except in Ga-rich films with no In.", "r²SCAN": 271.0, "LAK": 277.0, "HSE06": 282.0}, {"member": "cell 8, site 113, In 9 (5 O)", "note": "Its form leaves a lasting rearrangement of the film. Its form lies over another that a wider search found at its site. Its form is of a sort that in HSE06 is almost never as stable as charge +1, except in Ga-rich films with no In.", "r²SCAN": 457.0, "LAK": 467.0, "HSE06": 484.0}, {"member": "cell 8, site 122, In 16 (3 O)", "note": "Its form is shallow in r²SCAN, and may ionise in a larger cell. Its form leaves a lasting rearrangement of the film. Its form is of a sort that in HSE06 is almost never as stable as charge +1, except in Ga-rich films with no In.", "r²SCAN": 361.0, "LAK": 378.0, "HSE06": 387.0}, {"note": "Its form leaves a lasting rearrangement of the film. Its form is of a sort that in HSE06 is almost never as stable as charge +1, except in Ga-rich films with no In."}]}, {"quantity": "the size of ⁶⁷Zn's C_Q at a metal with a share of the trapped electrons at charge −1 (with two electrons trapped on metals), in MHz", "methods_and_checks": ["Plane-wave PAW DFT in VASP 6.6.1, with the potentials In_d, Ga_d_GW, Zn, O and H, at 450 eV, in a periodic amorphous cell of about 72 metal atoms, made self-consistent at the one k-point (¼, ¼, ¼). Each run begins with a rough one in PBEsol, which in a charged cell gives a BRMIX warning, as it starts from neutral atoms. Every run is a single point at a structure that r²SCAN relaxed in our DFT code, in a cell that a learned potential had quenched. A defect's structure is a minimum from a search about one site. It needn't be the lowest there, nor its charge the stable one. The cell has one defect for about 100 O, and a uniform background cancels any charge. Its O are matched to the perfect film's by the least movement, which also names any vacant site, and a distance from the defect is from the nearest of that site and its H. r²SCAN and LAK are meta-GGAs, and HSE06 is a screened hybrid. A quadrupole coupling, as NMR sees it, is C_Q = eQV_zz/h, where V_zz is the largest principal value in size of the electric field gradient at the nucleus, with the atoms at rest and no spin. η is that tensor's asymmetry, from 0 to 1, and near 1 the sign of C_Q means little. Q is 2.85783 for ²H, −25.58 for ¹⁷O, 772 for ¹¹⁵In, 107 for ⁷¹Ga and 122 for ⁶⁷Zn, in mb (Pyykkö, Mol. Phys. 116, 1328, 2018), the last good to 8%. The cores are frozen, so their polarisation is left out. The atoms described are any H, any hydroxyl's O, the nearest metal to any H on metal and, where electrons are trapped, the nearby metal or pair of metals whose spheres gain most s electrons in r²SCAN. Beside an H, those must also match the metals that hold the electrons in our DFT code. If that leaves no O or no metal, the most changed one is added, which is that within 4 Å whose 1s level the defect moves most, up or down. In, Ga and Zn count as bonded to O within 2.65, 2.35 and 2.5 Å, and to H within 2.45, 2.2 and 2.25, and H to O within 1.3. Against PySCF's r²SCAN with all electrons in 11 small molecules, the gradients at In, Ga and Zn were on average 10 to 12% too small with the usual potentials, and 2 to 4% with semicore ones, which free the next s and p shells. With either they were about 4% too small at O, and 3% too large at H. In four cells of amorphous InGaZnO₄, semicore potentials raised In's by 10%, Ga's by 9% and Zn's by 4%. No value here is corrected for that. In five defects' cells with the usual potentials, a cutoff of 600 eV or four k-points moved an element's in r²SCAN by under 1% on average. No larger cell was tried, and no second code has repeated a film. Against seven measured couplings of Zn, Ga and O in crystalline oxides and hydroxides, r²SCAN's median miss was 20%, which misses our bar of 15%, LAK's 20% and HSE06's 18%. r²SCAN's were 20 to 26% too small at three Ga, 43% at the one Zn, and up to 17% too large at three O. With semicore potentials, which we tried afterwards, its median miss was 18%. We found none at In or H, or in a film."], "members": [{"member": "cell 1, site 136, Zn 61 (3 O)", "note": "Its form is of a sort that in HSE06 is almost never as stable as charge +1, except in Ga-rich films with no In.", "r²SCAN": 25.4, "LAK": 26.7, "HSE06": 26.9}, {"member": "cell 2, site 98, Zn 54 (3 O)", "note": "Its form leaves a lasting rearrangement of the film. Its form is of a sort that in HSE06 is almost never as stable as charge +1, except in Ga-rich films with no In.", "r²SCAN": 23.0, "LAK": 23.8, "HSE06": 24.4}, {"member": "cell 2, site 98, Zn 67 (3 O)", "note": "Its form leaves a lasting rearrangement of the film. Its form is of a sort that in HSE06 is almost never as stable as charge +1, except in Ga-rich films with no In.", "r²SCAN": 27.5, "LAK": 28.3, "HSE06": 28.6}, {"member": "cell 3, site 150, Zn 71 (3 O)", "note": "Its form is shallow in r²SCAN, and may ionise in a larger cell. Its form is of a sort that in HSE06 is almost never as stable as charge +1, except in Ga-rich films with no In.", "r²SCAN": 14.7, "LAK": 14.3, "HSE06": 14.6}, {"note": "Its form is of a sort that in HSE06 is almost never as stable as charge +1, except in Ga-rich films with no In."}, {"member": "cell 6, site 138, Zn 55 (3 O)", "note": "Its form leaves a lasting rearrangement of the film. Its form is of a sort that in HSE06 is almost never as stable as charge +1, except in Ga-rich films with no In.", "r²SCAN": 14.6, "LAK": 14.2, "HSE06": 14.2}, {"member": "cell 7, site 159, Zn 67 (3 O)", "note": "Its form leaves a lasting rearrangement of the film. Its form is of a sort that in HSE06 is almost never as stable as charge +1, except in Ga-rich films with no In.", "r²SCAN": 35.2, "LAK": 36.0, "HSE06": 37.2}, {"member": "cell 7, site 97, Zn 68 (3 O)", "note": "Its form is of a sort that in HSE06 is almost never as stable as charge +1, except in Ga-rich films with no In.", "r²SCAN": 28.4, "LAK": 29.7, "HSE06": 29.8}, {"member": "cell 8, site 91, Zn 67 (3 O)", "note": "Its form is shallow in r²SCAN, and may ionise in a larger cell. Its form is of a sort that in HSE06 is almost never as stable as charge +1, except in Ga-rich films with no In.", "r²SCAN": 19.3, "LAK": 19.9, "HSE06": 19.9}, {"member": "cell 8, site 91, Zn 69 (3 O)", "note": "Its form is shallow in r²SCAN, and may ionise in a larger cell. Its form is of a sort that in HSE06 is almost never as stable as charge +1, except in Ga-rich films with no In.", "r²SCAN": 13.5, "LAK": 14.3, "HSE06": 14.3}]}, {"quantity": "the size of ⁷¹Ga's C_Q at the most changed metal within 4 Å at charge +1, in MHz", "methods_and_checks": ["Plane-wave PAW DFT in VASP 6.6.1, with the potentials In_d, Ga_d_GW, Zn, O and H, at 450 eV, in a periodic amorphous cell of about 72 metal atoms, made self-consistent at the one k-point (¼, ¼, ¼). Each run begins with a rough one in PBEsol, which in a charged cell gives a BRMIX warning, as it starts from neutral atoms. Every run is a single point at a structure that r²SCAN relaxed in our DFT code, in a cell that a learned potential had quenched. A defect's structure is a minimum from a search about one site. It needn't be the lowest there, nor its charge the stable one. The cell has one defect for about 100 O, and a uniform background cancels any charge. Its O are matched to the perfect film's by the least movement, which also names any vacant site, and a distance from the defect is from the nearest of that site and its H. r²SCAN and LAK are meta-GGAs, and HSE06 is a screened hybrid. A quadrupole coupling, as NMR sees it, is C_Q = eQV_zz/h, where V_zz is the largest principal value in size of the electric field gradient at the nucleus, with the atoms at rest and no spin. η is that tensor's asymmetry, from 0 to 1, and near 1 the sign of C_Q means little. Q is 2.85783 for ²H, −25.58 for ¹⁷O, 772 for ¹¹⁵In, 107 for ⁷¹Ga and 122 for ⁶⁷Zn, in mb (Pyykkö, Mol. Phys. 116, 1328, 2018), the last good to 8%. The cores are frozen, so their polarisation is left out. The atoms described are any H, any hydroxyl's O, the nearest metal to any H on metal and, where electrons are trapped, the nearby metal or pair of metals whose spheres gain most s electrons in r²SCAN. Beside an H, those must also match the metals that hold the electrons in our DFT code. If that leaves no O or no metal, the most changed one is added, which is that within 4 Å whose 1s level the defect moves most, up or down. In, Ga and Zn count as bonded to O within 2.65, 2.35 and 2.5 Å, and to H within 2.45, 2.2 and 2.25, and H to O within 1.3. Against PySCF's r²SCAN with all electrons in 11 small molecules, the gradients at In, Ga and Zn were on average 10 to 12% too small with the usual potentials, and 2 to 4% with semicore ones, which free the next s and p shells. With either they were about 4% too small at O, and 3% too large at H. In four cells of amorphous InGaZnO₄, semicore potentials raised In's by 10%, Ga's by 9% and Zn's by 4%. No value here is corrected for that. In five defects' cells with the usual potentials, a cutoff of 600 eV or four k-points moved an element's in r²SCAN by under 1% on average. No larger cell was tried, and no second code has repeated a film. Against seven measured couplings of Zn, Ga and O in crystalline oxides and hydroxides, r²SCAN's median miss was 20%, which misses our bar of 15%, LAK's 20% and HSE06's 18%. r²SCAN's were 20 to 26% too small at three Ga, 43% at the one Zn, and up to 17% too large at three O. With semicore potentials, which we tried afterwards, its median miss was 18%. We found none at In or H, or in a film."], "members": [{"member": "cell 1, site 142, Ga 49 (4 O)", "note": "Its form leaves a lasting rearrangement of the film.", "r²SCAN": 22.9, "LAK": 22.8, "HSE06": 23.6}, {"member": "cell 3, site 106, Ga 22 (4 O)", "r²SCAN": 19.1, "LAK": 19.2, "HSE06": 19.9}, {"member": "cell 3, site 125, Ga 31 (4 O)", "r²SCAN": 18.9, "LAK": 19.0, "HSE06": 19.7}, {"member": "cell 4, site 139, Ga 30 (5 O)", "r²SCAN": 11.7, "LAK": 11.9, "HSE06": 12.2}, {"member": "cell 4, site 81, Ga 26 (4 O)", "r²SCAN": 22.7, "LAK": 22.6, "HSE06": 23.3}, {"member": "cell 5, site 161, Ga 31 (4 O)", "r²SCAN": 14.6, "LAK": 14.8, "HSE06": 15.2}, {"member": "cell 6, site 138, Ga 44 (5 O)", "r²SCAN": 16.6, "LAK": 16.8, "HSE06": 17.1}, {"member": "cell 7, site 159, Ga 45 (5 O)", "r²SCAN": 16.3, "LAK": 16.5, "HSE06": 16.9}, {"member": "cell 7, site 97, Ga 43 (5 O)", "r²SCAN": 20.5, "LAK": 20.7, "HSE06": 21.5}], "agreement": {"margin": 0.2, "all methods": {"on_each_member's_sign": {"agree": 9, "disagree": 0}, "on_each_pair's_order": {"agree": 33, "disagree": 0, "too_close_to_tell": 3}}, "LAK against r²SCAN": {"on_each_member's_sign": {"agree": 9, "disagree": 0}, "on_each_pair's_order": {"agree": 34, "disagree": 0, "too_close_to_tell": 2}, "mean_difference": 0.111, "mean_absolute_difference_as_percent_of_the_mean_size": 0.9, "mean_absolute_difference_in_changes_between_members_as_percent_of_their_mean_size": 3.0}, "HSE06 against r²SCAN": {"on_each_member's_sign": {"agree": 9, "disagree": 0}, "on_each_pair's_order": {"agree": 33, "disagree": 0, "too_close_to_tell": 3}, "mean_difference": 0.678, "mean_absolute_difference_as_percent_of_the_mean_size": 3.7, "mean_absolute_difference_in_changes_between_members_as_percent_of_their_mean_size": 4.3}}}, {"quantity": "the size of ¹¹⁵In's C_Q at the nearest metal to an H on metal at charge −1, in MHz", "methods_and_checks": ["Plane-wave PAW DFT in VASP 6.6.1, with the potentials In_d, Ga_d_GW, Zn, O and H, at 450 eV, in a periodic amorphous cell of about 72 metal atoms, made self-consistent at the one k-point (¼, ¼, ¼). Each run begins with a rough one in PBEsol, which in a charged cell gives a BRMIX warning, as it starts from neutral atoms. Every run is a single point at a structure that r²SCAN relaxed in our DFT code, in a cell that a learned potential had quenched. A defect's structure is a minimum from a search about one site. It needn't be the lowest there, nor its charge the stable one. The cell has one defect for about 100 O, and a uniform background cancels any charge. Its O are matched to the perfect film's by the least movement, which also names any vacant site, and a distance from the defect is from the nearest of that site and its H. r²SCAN and LAK are meta-GGAs, and HSE06 is a screened hybrid. A quadrupole coupling, as NMR sees it, is C_Q = eQV_zz/h, where V_zz is the largest principal value in size of the electric field gradient at the nucleus, with the atoms at rest and no spin. η is that tensor's asymmetry, from 0 to 1, and near 1 the sign of C_Q means little. Q is 2.85783 for ²H, −25.58 for ¹⁷O, 772 for ¹¹⁵In, 107 for ⁷¹Ga and 122 for ⁶⁷Zn, in mb (Pyykkö, Mol. Phys. 116, 1328, 2018), the last good to 8%. The cores are frozen, so their polarisation is left out. The atoms described are any H, any hydroxyl's O, the nearest metal to any H on metal and, where electrons are trapped, the nearby metal or pair of metals whose spheres gain most s electrons in r²SCAN. Beside an H, those must also match the metals that hold the electrons in our DFT code. If that leaves no O or no metal, the most changed one is added, which is that within 4 Å whose 1s level the defect moves most, up or down. In, Ga and Zn count as bonded to O within 2.65, 2.35 and 2.5 Å, and to H within 2.45, 2.2 and 2.25, and H to O within 1.3. Against PySCF's r²SCAN with all electrons in 11 small molecules, the gradients at In, Ga and Zn were on average 10 to 12% too small with the usual potentials, and 2 to 4% with semicore ones, which free the next s and p shells. With either they were about 4% too small at O, and 3% too large at H. In four cells of amorphous InGaZnO₄, semicore potentials raised In's by 10%, Ga's by 9% and Zn's by 4%. No value here is corrected for that. In five defects' cells with the usual potentials, a cutoff of 600 eV or four k-points moved an element's in r²SCAN by under 1% on average. No larger cell was tried, and no second code has repeated a film. Against seven measured couplings of Zn, Ga and O in crystalline oxides and hydroxides, r²SCAN's median miss was 20%, which misses our bar of 15%, LAK's 20% and HSE06's 18%. r²SCAN's were 20 to 26% too small at three Ga, 43% at the one Zn, and up to 17% too large at three O. With semicore potentials, which we tried afterwards, its median miss was 18%. We found none at In or H, or in a film."], "members": [{"member": "cell 2, site 124, In 16 (4 O and 1 H)", "note": "Its form is of a sort that usually isn't the lowest at this charge.", "r²SCAN": 323.0, "LAK": 318.0, "HSE06": 338.0}, {"member": "cell 4, site 81, In 13 (5 O and 1 H)", "note": "Its form is of a sort that usually isn't the lowest at this charge.", "r²SCAN": 324.0, "LAK": 323.0, "HSE06": 340.0}, {"member": "cell 6, site 110, In 5 (5 O and 1 H)", "note": "Its form is of a sort that usually isn't the lowest at this charge.", "r²SCAN": 480.0, "LAK": 474.0, "HSE06": 505.0}, {"member": "cell 7, site 73, In 8 (5 O and 1 H)", "note": "Its form leaves a lasting rearrangement of the film. Its form is of a sort that usually isn't the lowest at this charge.", "r²SCAN": 412.0, "LAK": 409.0, "HSE06": 433.0}], "agreement": {"margin": 2.0, "all methods": {"on_each_member's_sign": {"agree": 4, "disagree": 0}, "on_each_pair's_order": {"agree": 5, "disagree": 0, "too_close_to_tell": 1}}, "LAK against r²SCAN": {"on_each_member's_sign": {"agree": 4, "disagree": 0}, "on_each_pair's_order": {"agree": 5, "disagree": 0, "too_close_to_tell": 1}, "mean_difference": -3.75, "mean_absolute_difference_as_percent_of_the_mean_size": 1.0, "mean_absolute_difference_in_changes_between_members_as_percent_of_their_mean_size": 3.0}, "HSE06 against r²SCAN": {"on_each_member's_sign": {"agree": 4, "disagree": 0}, "on_each_pair's_order": {"agree": 5, "disagree": 0, "too_close_to_tell": 1}, "mean_difference": 19.2, "mean_absolute_difference_as_percent_of_the_mean_size": 5.0, "mean_absolute_difference_in_changes_between_members_as_percent_of_their_mean_size": 6.3}}}, {"quantity": "the size of ¹¹⁵In's C_Q at the most changed metal within 4 Å at charge +1, in MHz", "methods_and_checks": ["Plane-wave PAW DFT in VASP 6.6.1, with the potentials In_d, Ga_d_GW, Zn, O and H, at 450 eV, in a periodic amorphous cell of about 72 metal atoms, made self-consistent at the one k-point (¼, ¼, ¼). Each run begins with a rough one in PBEsol, which in a charged cell gives a BRMIX warning, as it starts from neutral atoms. Every run is a single point at a structure that r²SCAN relaxed in our DFT code, in a cell that a learned potential had quenched. A defect's structure is a minimum from a search about one site. It needn't be the lowest there, nor its charge the stable one. The cell has one defect for about 100 O, and a uniform background cancels any charge. Its O are matched to the perfect film's by the least movement, which also names any vacant site, and a distance from the defect is from the nearest of that site and its H. r²SCAN and LAK are meta-GGAs, and HSE06 is a screened hybrid. A quadrupole coupling, as NMR sees it, is C_Q = eQV_zz/h, where V_zz is the largest principal value in size of the electric field gradient at the nucleus, with the atoms at rest and no spin. η is that tensor's asymmetry, from 0 to 1, and near 1 the sign of C_Q means little. Q is 2.85783 for ²H, −25.58 for ¹⁷O, 772 for ¹¹⁵In, 107 for ⁷¹Ga and 122 for ⁶⁷Zn, in mb (Pyykkö, Mol. Phys. 116, 1328, 2018), the last good to 8%. The cores are frozen, so their polarisation is left out. The atoms described are any H, any hydroxyl's O, the nearest metal to any H on metal and, where electrons are trapped, the nearby metal or pair of metals whose spheres gain most s electrons in r²SCAN. Beside an H, those must also match the metals that hold the electrons in our DFT code. If that leaves no O or no metal, the most changed one is added, which is that within 4 Å whose 1s level the defect moves most, up or down. In, Ga and Zn count as bonded to O within 2.65, 2.35 and 2.5 Å, and to H within 2.45, 2.2 and 2.25, and H to O within 1.3. Against PySCF's r²SCAN with all electrons in 11 small molecules, the gradients at In, Ga and Zn were on average 10 to 12% too small with the usual potentials, and 2 to 4% with semicore ones, which free the next s and p shells. With either they were about 4% too small at O, and 3% too large at H. In four cells of amorphous InGaZnO₄, semicore potentials raised In's by 10%, Ga's by 9% and Zn's by 4%. No value here is corrected for that. In five defects' cells with the usual potentials, a cutoff of 600 eV or four k-points moved an element's in r²SCAN by under 1% on average. No larger cell was tried, and no second code has repeated a film. Against seven measured couplings of Zn, Ga and O in crystalline oxides and hydroxides, r²SCAN's median miss was 20%, which misses our bar of 15%, LAK's 20% and HSE06's 18%. r²SCAN's were 20 to 26% too small at three Ga, 43% at the one Zn, and up to 17% too large at three O. With semicore potentials, which we tried afterwards, its median miss was 18%. We found none at In or H, or in a film."], "members": [{"member": "cell 2, site 124, In 16 (6 O)", "note": "Its form leaves a lasting rearrangement of the film.", "r²SCAN": 173.0, "LAK": 172.0, "HSE06": 180.0}, {"member": "cell 2, site 80, In 5 (6 O)", "r²SCAN": 402.0, "LAK": 401.0, "HSE06": 424.0}, {"member": "cell 3, site 118, In 10 (5 O)", "r²SCAN": 309.0, "LAK": 304.0, "HSE06": 325.0}, {"member": "cell 3, site 150, In 3 (6 O)", "r²SCAN": 147.0, "LAK": 147.0, "HSE06": 154.0}, {"member": "cell 4, site 84, In 16 (6 O)", "note": "Its form leaves a lasting rearrangement of the film.", "r²SCAN": 276.0, "LAK": 273.0, "HSE06": 290.0}, {"member": "cell 5, site 157, In 13 (6 O)", "r²SCAN": 200.0, "LAK": 196.0, "HSE06": 211.0}, {"member": "cell 6, site 110, In 5 (5 O)", "r²SCAN": 231.0, "LAK": 229.0, "HSE06": 244.0}, {"member": "cell 6, site 119, In 17 (5 O)", "r²SCAN": 236.0, "LAK": 232.0, "HSE06": 249.0}, {"member": "cell 6, site 161, In 15 (4 O)", "r²SCAN": 187.0, "LAK": 183.0, "HSE06": 199.0}, {"member": "cell 8, site 122, In 16 (5 O)", "note": "Its form leaves a lasting rearrangement of the film.", "r²SCAN": 235.0, "LAK": 232.0, "HSE06": 252.0}], "agreement": {"margin": 2.0, "all methods": {"on_each_member's_sign": {"agree": 10, "disagree": 0}, "on_each_pair's_order": {"agree": 44, "disagree": 0, "too_close_to_tell": 1}}, "LAK against r²SCAN": {"on_each_member's_sign": {"agree": 10, "disagree": 0}, "on_each_pair's_order": {"agree": 44, "disagree": 0, "too_close_to_tell": 1}, "mean_difference": -2.7, "mean_absolute_difference_as_percent_of_the_mean_size": 1.1, "mean_absolute_difference_in_changes_between_members_as_percent_of_their_mean_size": 2.3}, "HSE06 against r²SCAN": {"on_each_member's_sign": {"agree": 10, "disagree": 0}, "on_each_pair's_order": {"agree": 44, "disagree": 0, "too_close_to_tell": 1}, "mean_difference": 13.2, "mean_absolute_difference_as_percent_of_the_mean_size": 5.5, "mean_absolute_difference_in_changes_between_members_as_percent_of_their_mean_size": 6.2}}}, {"quantity": "the size of ⁶⁷Zn's C_Q at the nearest metal to an H on metal at charge −1, in MHz", "methods_and_checks": ["Plane-wave PAW DFT in VASP 6.6.1, with the potentials In_d, Ga_d_GW, Zn, O and H, at 450 eV, in a periodic amorphous cell of about 72 metal atoms, made self-consistent at the one k-point (¼, ¼, ¼). Each run begins with a rough one in PBEsol, which in a charged cell gives a BRMIX warning, as it starts from neutral atoms. Every run is a single point at a structure that r²SCAN relaxed in our DFT code, in a cell that a learned potential had quenched. A defect's structure is a minimum from a search about one site. It needn't be the lowest there, nor its charge the stable one. The cell has one defect for about 100 O, and a uniform background cancels any charge. Its O are matched to the perfect film's by the least movement, which also names any vacant site, and a distance from the defect is from the nearest of that site and its H. r²SCAN and LAK are meta-GGAs, and HSE06 is a screened hybrid. A quadrupole coupling, as NMR sees it, is C_Q = eQV_zz/h, where V_zz is the largest principal value in size of the electric field gradient at the nucleus, with the atoms at rest and no spin. η is that tensor's asymmetry, from 0 to 1, and near 1 the sign of C_Q means little. Q is 2.85783 for ²H, −25.58 for ¹⁷O, 772 for ¹¹⁵In, 107 for ⁷¹Ga and 122 for ⁶⁷Zn, in mb (Pyykkö, Mol. Phys. 116, 1328, 2018), the last good to 8%. The cores are frozen, so their polarisation is left out. The atoms described are any H, any hydroxyl's O, the nearest metal to any H on metal and, where electrons are trapped, the nearby metal or pair of metals whose spheres gain most s electrons in r²SCAN. Beside an H, those must also match the metals that hold the electrons in our DFT code. If that leaves no O or no metal, the most changed one is added, which is that within 4 Å whose 1s level the defect moves most, up or down. In, Ga and Zn count as bonded to O within 2.65, 2.35 and 2.5 Å, and to H within 2.45, 2.2 and 2.25, and H to O within 1.3. Against PySCF's r²SCAN with all electrons in 11 small molecules, the gradients at In, Ga and Zn were on average 10 to 12% too small with the usual potentials, and 2 to 4% with semicore ones, which free the next s and p shells. With either they were about 4% too small at O, and 3% too large at H. In four cells of amorphous InGaZnO₄, semicore potentials raised In's by 10%, Ga's by 9% and Zn's by 4%. No value here is corrected for that. In five defects' cells with the usual potentials, a cutoff of 600 eV or four k-points moved an element's in r²SCAN by under 1% on average. No larger cell was tried, and no second code has repeated a film. Against seven measured couplings of Zn, Ga and O in crystalline oxides and hydroxides, r²SCAN's median miss was 20%, which misses our bar of 15%, LAK's 20% and HSE06's 18%. r²SCAN's were 20 to 26% too small at three Ga, 43% at the one Zn, and up to 17% too large at three O. With semicore potentials, which we tried afterwards, its median miss was 18%. We found none at In or H, or in a film."], "members": [{"member": "cell 2, site 80, Zn 66 (3 O and 1 H)", "note": "Its form is of a sort that usually isn't the lowest at this charge.", "r²SCAN": 36.1, "LAK": 36.8, "HSE06": 37.0}, {"member": "cell 2, site 98, Zn 55 (3 O and 1 H)", "note": "Its form leaves a lasting rearrangement of the film. Its form is of a sort that usually isn't the lowest at this charge.", "r²SCAN": 26.7, "LAK": 27.1, "HSE06": 28.0}, {"member": "cell 3, site 106, Zn 68 (3 O and 1 H)", "note": "Its form is of a sort that usually isn't the lowest at this charge.", "r²SCAN": 24.1, "LAK": 24.8, "HSE06": 25.0}, {"member": "cell 3, site 118, Zn 69 (3 O and 1 H)", "note": "Its form is of a sort that usually isn't the lowest at this charge.", "r²SCAN": 17.0, "LAK": 17.2, "HSE06": 17.0}, {"member": "cell 3, site 125, Zn 57 (3 O and 1 H)", "note": "Its form leaves a lasting rearrangement of the film. Its form is of a sort that usually isn't the lowest at this charge.", "r²SCAN": 21.9, "HSE06": 22.5}, {"member": "cell 3, site 150, Zn 66 (4 O and 1 H)", "note": "Its form leaves a lasting rearrangement of the film. Its form is of a sort that usually isn't the lowest at this charge.", "r²SCAN": 12.5, "LAK": 13.1, "HSE06": 13.0}, {"member": "cell 4, site 139, Zn 71 (4 O and 1 H)", "note": "Its form leaves a lasting rearrangement of the film. Its form is of a sort that usually isn't the lowest at this charge.", "r²SCAN": 30.5, "LAK": 30.7, "HSE06": 32.0}, {"member": "cell 4, site 90, Zn 59 (3 O and 1 H)", "note": "Its form leaves a lasting rearrangement of the film. Its form is of a sort that usually isn't the lowest at this charge.", "r²SCAN": 18.5, "LAK": 18.9, "HSE06": 19.1}, {"note": "Its form is of a sort that usually isn't the lowest at this charge.", "r²SCAN": 11.0, "LAK": 11.3, "HSE06": 11.5}, {"member": "cell 7, site 89, Zn 54 (4 O and 1 H)", "note": "Its form is of a sort that usually isn't the lowest at this charge.", "r²SCAN": 19.8, "LAK": 20.4, "HSE06": 20.4}, {"member": "cell 8, site 113, Zn 68 (3 O and 1 H)", "note": "Its form leaves a lasting rearrangement of the film. Its form is of a sort that usually isn't the lowest at this charge.", "r²SCAN": 27.9, "LAK": 28.5, "HSE06": 28.8}, {"note": "Its form leaves a lasting rearrangement of the film. Its form is of a sort that usually isn't the lowest at this charge.", "r²SCAN": 27.9, "LAK": 28.3, "HSE06": 29.1}]}]}